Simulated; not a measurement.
{"series": "N atoms in place of O in amorphous InGaZnO₄ of low density (5.24 g/cm³)", "what_changes": "the site, named by the metals about the O that was taken out", "about": "These values are gathered from the members' own records, and the series may have further members that aren't given here. A pair of members is compared in the methods that have both. The methods disagree on it if two put it in opposite orders, each by more than any stated margin, and it's otherwise too close to tell if one is within that margin. Signs are counted likewise. A percentage is null where the mean size is within the margin. Agreement between methods doesn't show that they're right.", "quantities": [{"quantity": "the level (+1/−1) from the conduction edge, in eV", "methods_and_checks": ["Plane-wave PAW DFT in our DFT code, in periodic amorphous cells of about 72 metal atoms that a learned potential quenched and r²SCAN relaxed. r²SCAN found the structures, and the hybrids are single points there. DD-PBE0 has 1/ε∞ of exact exchange, and HISS is a double range-separated hybrid. Each site is an O that was chosen at random, apart from its cell's others. \"HSE06, relaxed\" is no single point, but has each structure converged again in HSE06. At each charge DFT relaxed starting structures about the site. Where a first round of those gave a form of the wanted sort, with an even number of electrons, a learned potential proposed more. The lowest form of that sort was taken, which needn't be the lowest in the cell. Where hops were searched, it then settled, step by step, into any lower minimum that it reaches with its charge kept, either over less than 0.2 eV or, if that minimum is no hop away, by a way no higher than its lowest hop. The film wasn't annealed about it. At −1 it's the ion N³⁻ at the chosen O's site, or within 2.5 Å of it. At 0 that N has one hole, and at +1 it's bonded to a neighbouring O, wherever the two then lie. A lone N with two holes, or one that is bonded to several O, wasn't searched. A single hole counts as trapped if two atoms have at least 0.45 of its spin in r²SCAN, by Hirshfeld's moments. r²SCAN tends to spread a hole, and to distort the film too little about it. It may find none where a hybrid would, and the hybrids' single points may bind one too weakly. That, or a missed form, would make the correlation energy U too low. A formation energy has the Fermi level at the same method's conduction edge, counts N from ½N₂ and O from ½O₂ at rest, and has Kumagai and Oba's correction for a charge's images. A level (q/q′) is the Fermi level at which those charges' lowest forms tie. Unless they say otherwise, levels are counted from the same method's conduction edge in the perfect cell, with its atoms at rest, so a positive one is in the band. The valence edge is that cell's highest filled level, and a level under it means that the holes would rather be in the band. Two charges' forms may lie at different places, and what is calculated from both then includes the energy of that move. A site that has no such form, as one that traps nothing, has no value. At 30 sites of ten such defects in three compositions, r²SCAN's search was repeated with up to twice the starts and other random shakes. Of their 55 forms, 51 kept their energy within 0.05 eV. The other four differed by 0.3 to 0.5 eV (20 to 35% of r²SCAN's mean gap), two each way, so a search can miss a lower form. In cells four times as large, relaxed again in r²SCAN at the lower cutoff and with no new search, 55 formation energies moved by 0.13 eV, and 39 levels by 0.12 (root mean squares; both about 9% of that gap). Those of charged added O, of two holes and of two trapped electrons moved by up to 0.5. At the same structures, 16 r²SCAN levels differed in VASP by 0.04 eV, and 47 formation energies by 0.08 (root mean squares; 3 and 6% of that gap). From each method's conduction edge, 27 two-electron levels of added O, and of N, F or Cl in an O's place, lay on average 0.60 eV higher in r²SCAN than in the RPA with G₀W₀'s edge, and 0.42 higher in HSE06 (20 and 14% of G₀W₀'s gap). DD-PBE0's and HISS's differed from the RPA's by 2 and 4% of it (root mean squares). No energy or level of this defect in an amorphous film was compared with a measurement, so those and their trends with composition are unchecked. In crystals, the enthalpies of making Zn₃N₂, GaN and InN from their metals' oxides and N₂, with O₂ given off, were compared with measured ones, at 298 K and with r²SCAN's harmonic modes. HSE06's were 8% too low (0.39 eV for each N; a root mean square), which misses our bar of 0.2 eV, DD-PBE0's 8%, r²SCAN's 6% and HISS's 3%. HSE06's changes between metals were off by 22% of the measured changes, within our bar of 50%. In crystalline ZnO, the (0/−1) level's depth under the conduction edge was compared with a measured optical threshold. HSE06's was 45% too shallow (0.95 eV), which misses our bar of 0.3 eV, r²SCAN's 72%, DD-PBE0's 30% and HISS's 27%, though a threshold can overstate a level's depth. There HSE06 puts most of the neutral form's hole on N, as is observed. The level's change between oxides is unchecked. HSE06's gap of amorphous InGaZnO₄ is 21% under measured ones, and DD-PBE0's and HISS's are 8 to 9% over."], "members": [{"member": "cell 1, site 110 (InGaZn)", "note": "Its charges' forms lie 2.2 Å apart.", "r²SCAN": -0.97, "HSE06": -1.23, "DD-PBE0": -1.76, "HISS": -1.61, "HSE06, relaxed": -1.25}, {"member": "cell 1, site 167 (InGaZn)", "r²SCAN": -1.28, "HSE06": -1.47, "DD-PBE0": -1.99, "HISS": -1.86, "HSE06, relaxed": -1.49}, {"member": "cell 2, site 117 (In2Zn2)", "r²SCAN": -0.73, "HSE06": -0.92, "DD-PBE0": -1.44, "HISS": -1.32, "HSE06, relaxed": -0.97}, {"member": "cell 2, site 87 (In2Zn)", "r²SCAN": -0.52, "HSE06": -0.68, "DD-PBE0": -1.17, "HISS": -0.94, "HSE06, relaxed": -0.72}, {"member": "cell 3, site 140 (Ga2Zn)", "note": "Its charges' forms lie 2.1 Å apart.", "r²SCAN": -0.93, "HSE06": -1.16, "DD-PBE0": -1.7, "HISS": -1.52, "HSE06, relaxed": -1.2}, {"member": "cell 3, site 156 (Ga2Zn)", "r²SCAN": -0.82, "HSE06": -0.99, "DD-PBE0": -1.54, "HISS": -1.42, "HSE06, relaxed": -1.04}, {"member": "cell 4, site 124 (In2Zn2)", "r²SCAN": -0.8, "HSE06": -1.09, "DD-PBE0": -1.65, "HISS": -1.55, "HSE06, relaxed": -1.13}, {"member": "cell 4, site 93 (Ga2Zn)", "r²SCAN": -0.76, "HSE06": -1.0, "DD-PBE0": -1.54, "HISS": -1.4, "HSE06, relaxed": -1.04}, {"member": "cell 5, site 109 (Ga2Zn)", "r²SCAN": -0.74, "HSE06": -0.95, "DD-PBE0": -1.46, "HISS": -1.31, "HSE06, relaxed": -0.97}, {"member": "cell 5, site 151 (Ga2Zn)", "r²SCAN": -0.55, "HSE06": -0.77, "DD-PBE0": -1.34, "HISS": -1.3, "HSE06, relaxed": -0.8}, {"member": "cell 6, site 159 (In2Ga)", "r²SCAN": -0.76, "HSE06": -0.91, "DD-PBE0": -1.45, "HISS": -1.3, "HSE06, relaxed": -0.95}, {"member": "cell 6, site 94 (In2Ga)", "r²SCAN": -0.95, "HSE06": -1.17, "DD-PBE0": -1.7, "HISS": -1.56, "HSE06, relaxed": -1.21}, {"member": "cell 7, site 142 (Ga2Zn2)", "r²SCAN": -1.23, "HSE06": -1.44, "DD-PBE0": -2.0, "HISS": -1.91, "HSE06, relaxed": -1.48}, {"member": "cell 7, site 77 (InGaZn)", "r²SCAN": -1.14, "HSE06": -1.42, "DD-PBE0": -1.96, "HISS": -1.88, "HSE06, relaxed": -1.47}, {"member": "cell 8, site 117 (InZn2)", "r²SCAN": -0.93, "HSE06": -1.0, "DD-PBE0": -1.51, "HISS": -1.3, "HSE06, relaxed": -1.03}, {"member": "cell 8, site 75 (Ga2Zn)", "note": "One of its forms is shallow in r²SCAN.", "r²SCAN": -0.66, "HSE06": -0.85, "DD-PBE0": -1.39, "HISS": -1.27, "HSE06, relaxed": -0.89}], "agreement": {"margin": 0.05, "all methods": {"on_each_member's_sign": {"agree": 16, "disagree": 0}, "on_each_pair's_order": {"agree": 82, "disagree": 3, "too_close_to_tell": 35}}, "HSE06 against r²SCAN": {"on_each_member's_sign": {"agree": 16, "disagree": 0}, "on_each_pair's_order": {"agree": 95, "disagree": 1, "too_close_to_tell": 24}, "mean_difference": -0.205, "mean_absolute_difference_as_percent_of_the_mean_size": 23.8, "mean_absolute_difference_in_changes_between_members_as_percent_of_their_mean_size": 23.7}, "DD-PBE0 against r²SCAN": {"on_each_member's_sign": {"agree": 16, "disagree": 0}, "on_each_pair's_order": {"agree": 92, "disagree": 1, "too_close_to_tell": 27}, "mean_difference": -0.739, "mean_absolute_difference_as_percent_of_the_mean_size": 85.9, "mean_absolute_difference_in_changes_between_members_as_percent_of_their_mean_size": 29.4}, "HISS against r²SCAN": {"on_each_member's_sign": {"agree": 16, "disagree": 0}, "on_each_pair's_order": {"agree": 83, "disagree": 3, "too_close_to_tell": 34}, "mean_difference": -0.605, "mean_absolute_difference_as_percent_of_the_mean_size": 70.3, "mean_absolute_difference_in_changes_between_members_as_percent_of_their_mean_size": 45.6}, "HSE06, relaxed against r²SCAN": {"on_each_member's_sign": {"agree": 16, "disagree": 0}, "on_each_pair's_order": {"agree": 97, "disagree": 1, "too_close_to_tell": 22}, "mean_difference": -0.242, "mean_absolute_difference_as_percent_of_the_mean_size": 28.1, "mean_absolute_difference_in_changes_between_members_as_percent_of_their_mean_size": 24.1}}}, {"quantity": "the level (+1/0) from the conduction edge, in eV", "methods_and_checks": ["Plane-wave PAW DFT in our DFT code, in periodic amorphous cells of about 72 metal atoms that a learned potential quenched and r²SCAN relaxed. r²SCAN found the structures, and the hybrids are single points there. DD-PBE0 has 1/ε∞ of exact exchange, and HISS is a double range-separated hybrid. Each site is an O that was chosen at random, apart from its cell's others. \"HSE06, relaxed\" is no single point, but has each structure converged again in HSE06. At each charge DFT relaxed starting structures about the site. Where a first round of those gave a form of the wanted sort, with an even number of electrons, a learned potential proposed more. The lowest form of that sort was taken, which needn't be the lowest in the cell. Where hops were searched, it then settled, step by step, into any lower minimum that it reaches with its charge kept, either over less than 0.2 eV or, if that minimum is no hop away, by a way no higher than its lowest hop. The film wasn't annealed about it. At −1 it's the ion N³⁻ at the chosen O's site, or within 2.5 Å of it. At 0 that N has one hole, and at +1 it's bonded to a neighbouring O, wherever the two then lie. A lone N with two holes, or one that is bonded to several O, wasn't searched. A single hole counts as trapped if two atoms have at least 0.45 of its spin in r²SCAN, by Hirshfeld's moments. r²SCAN tends to spread a hole, and to distort the film too little about it. It may find none where a hybrid would, and the hybrids' single points may bind one too weakly. That, or a missed form, would make the correlation energy U too low. A formation energy has the Fermi level at the same method's conduction edge, counts N from ½N₂ and O from ½O₂ at rest, and has Kumagai and Oba's correction for a charge's images. A level (q/q′) is the Fermi level at which those charges' lowest forms tie. Unless they say otherwise, levels are counted from the same method's conduction edge in the perfect cell, with its atoms at rest, so a positive one is in the band. The valence edge is that cell's highest filled level, and a level under it means that the holes would rather be in the band. Two charges' forms may lie at different places, and what is calculated from both then includes the energy of that move. A site that has no such form, as one that traps nothing, has no value. At 30 sites of ten such defects in three compositions, r²SCAN's search was repeated with up to twice the starts and other random shakes. Of their 55 forms, 51 kept their energy within 0.05 eV. The other four differed by 0.3 to 0.5 eV (20 to 35% of r²SCAN's mean gap), two each way, so a search can miss a lower form. In cells four times as large, relaxed again in r²SCAN at the lower cutoff and with no new search, 55 formation energies moved by 0.13 eV, and 39 levels by 0.12 (root mean squares; both about 9% of that gap). Those of charged added O, of two holes and of two trapped electrons moved by up to 0.5. At the same structures, 16 r²SCAN levels differed in VASP by 0.04 eV, and 47 formation energies by 0.08 (root mean squares; 3 and 6% of that gap). From each method's conduction edge, 27 two-electron levels of added O, and of N, F or Cl in an O's place, lay on average 0.60 eV higher in r²SCAN than in the RPA with G₀W₀'s edge, and 0.42 higher in HSE06 (20 and 14% of G₀W₀'s gap). DD-PBE0's and HISS's differed from the RPA's by 2 and 4% of it (root mean squares). No energy or level of this defect in an amorphous film was compared with a measurement, so those and their trends with composition are unchecked. In crystals, the enthalpies of making Zn₃N₂, GaN and InN from their metals' oxides and N₂, with O₂ given off, were compared with measured ones, at 298 K and with r²SCAN's harmonic modes. HSE06's were 8% too low (0.39 eV for each N; a root mean square), which misses our bar of 0.2 eV, DD-PBE0's 8%, r²SCAN's 6% and HISS's 3%. HSE06's changes between metals were off by 22% of the measured changes, within our bar of 50%. In crystalline ZnO, the (0/−1) level's depth under the conduction edge was compared with a measured optical threshold. HSE06's was 45% too shallow (0.95 eV), which misses our bar of 0.3 eV, r²SCAN's 72%, DD-PBE0's 30% and HISS's 27%, though a threshold can overstate a level's depth. There HSE06 puts most of the neutral form's hole on N, as is observed. The level's change between oxides is unchecked. HSE06's gap of amorphous InGaZnO₄ is 21% under measured ones, and DD-PBE0's and HISS's are 8 to 9% over."], "members": [{"member": "cell 1, site 110 (InGaZn)", "r²SCAN": -1.42, "HSE06": -1.56, "DD-PBE0": -2.16, "HISS": -2.1, "HSE06, relaxed": -1.59}, {"member": "cell 1, site 167 (InGaZn)", "r²SCAN": -1.77, "HSE06": -1.81, "DD-PBE0": -2.38, "HISS": -2.38, "HSE06, relaxed": -1.83}, {"member": "cell 2, site 117 (In2Zn2)", "r²SCAN": -0.91, "HSE06": -0.77, "DD-PBE0": -1.26, "HISS": -1.17, "HSE06, relaxed": -0.87}, {"member": "cell 2, site 87 (In2Zn)", "r²SCAN": -0.54, "HSE06": -0.55, "DD-PBE0": -1.04, "HISS": -0.84, "HSE06, relaxed": -0.58}, {"member": "cell 3, site 140 (Ga2Zn)", "r²SCAN": -1.35, "HSE06": -1.49, "DD-PBE0": -2.14, "HISS": -2.13, "HSE06, relaxed": -1.53}, {"member": "cell 3, site 156 (Ga2Zn)", "r²SCAN": -1.37, "HSE06": -1.44, "DD-PBE0": -2.07, "HISS": -2.06, "HSE06, relaxed": -1.49}, {"member": "cell 4, site 124 (In2Zn2)", "r²SCAN": -0.74, "HSE06": -0.9, "DD-PBE0": -1.52, "HISS": -1.56, "HSE06, relaxed": -0.95}, {"member": "cell 4, site 93 (Ga2Zn)", "r²SCAN": -1.19, "HSE06": -1.32, "DD-PBE0": -1.92, "HISS": -1.9, "HSE06, relaxed": -1.34}, {"member": "cell 5, site 109 (Ga2Zn)", "r²SCAN": -1.19, "HSE06": -1.26, "DD-PBE0": -1.84, "HISS": -1.84, "HSE06, relaxed": -1.28}, {"member": "cell 5, site 151 (Ga2Zn)", "r²SCAN": -0.9, "HSE06": -1.06, "DD-PBE0": -1.72, "HISS": -1.83, "HSE06, relaxed": -1.08}, {"member": "cell 6, site 159 (In2Ga)", "r²SCAN": -1.36, "HSE06": -1.41, "DD-PBE0": -2.02, "HISS": -2.03, "HSE06, relaxed": -1.44}, {"member": "cell 6, site 94 (In2Ga)", "r²SCAN": -0.93, "HSE06": -0.97, "DD-PBE0": -1.53, "HISS": -1.45, "HSE06, relaxed": -1.02}, {"member": "cell 7, site 142 (Ga2Zn2)", "r²SCAN": -1.46, "HSE06": -1.54, "DD-PBE0": -2.15, "HISS": -2.19, "HSE06, relaxed": -1.58}, {"member": "cell 7, site 77 (InGaZn)", "r²SCAN": -1.69, "HSE06": -1.92, "DD-PBE0": -2.53, "HISS": -2.62, "HSE06, relaxed": -1.95}, {"member": "cell 8, site 117 (InZn2)", "r²SCAN": -1.33, "HSE06": -1.38, "DD-PBE0": -1.97, "HISS": -1.93, "HSE06, relaxed": -1.42}, {"member": "cell 8, site 75 (Ga2Zn)", "r²SCAN": -1.4, "HSE06": -1.54, "DD-PBE0": -2.16, "HISS": -2.22, "HSE06, relaxed": -1.58}], "agreement": {"margin": 0.05, "all methods": {"on_each_member's_sign": {"agree": 16, "disagree": 0}, "on_each_pair's_order": {"agree": 96, "disagree": 3, "too_close_to_tell": 21}}, "HSE06 against r²SCAN": {"on_each_member's_sign": {"agree": 16, "disagree": 0}, "on_each_pair's_order": {"agree": 100, "disagree": 2, "too_close_to_tell": 18}, "mean_difference": -0.0856, "mean_absolute_difference_as_percent_of_the_mean_size": 8.4, "mean_absolute_difference_in_changes_between_members_as_percent_of_their_mean_size": 23.8}, "DD-PBE0 against r²SCAN": {"on_each_member's_sign": {"agree": 16, "disagree": 0}, "on_each_pair's_order": {"agree": 97, "disagree": 2, "too_close_to_tell": 21}, "mean_difference": -0.679, "mean_absolute_difference_as_percent_of_the_mean_size": 55.5, "mean_absolute_difference_in_changes_between_members_as_percent_of_their_mean_size": 36.0}, "HISS against r²SCAN": {"on_each_member's_sign": {"agree": 16, "disagree": 0}, "on_each_pair's_order": {"agree": 97, "disagree": 3, "too_close_to_tell": 20}, "mean_difference": -0.669, "mean_absolute_difference_as_percent_of_the_mean_size": 54.7, "mean_absolute_difference_in_changes_between_members_as_percent_of_their_mean_size": 54.5}, "HSE06, relaxed against r²SCAN": {"on_each_member's_sign": {"agree": 16, "disagree": 0}, "on_each_pair's_order": {"agree": 100, "disagree": 2, "too_close_to_tell": 18}, "mean_difference": -0.124, "mean_absolute_difference_as_percent_of_the_mean_size": 10.5, "mean_absolute_difference_in_changes_between_members_as_percent_of_their_mean_size": 21.9}}}, {"quantity": "the level (0/−1) from the conduction edge, in eV", "methods_and_checks": ["Plane-wave PAW DFT in our DFT code, in periodic amorphous cells of about 72 metal atoms that a learned potential quenched and r²SCAN relaxed. r²SCAN found the structures, and the hybrids are single points there. DD-PBE0 has 1/ε∞ of exact exchange, and HISS is a double range-separated hybrid. Each site is an O that was chosen at random, apart from its cell's others. \"HSE06, relaxed\" is no single point, but has each structure converged again in HSE06. At each charge DFT relaxed starting structures about the site. Where a first round of those gave a form of the wanted sort, with an even number of electrons, a learned potential proposed more. The lowest form of that sort was taken, which needn't be the lowest in the cell. Where hops were searched, it then settled, step by step, into any lower minimum that it reaches with its charge kept, either over less than 0.2 eV or, if that minimum is no hop away, by a way no higher than its lowest hop. The film wasn't annealed about it. At −1 it's the ion N³⁻ at the chosen O's site, or within 2.5 Å of it. At 0 that N has one hole, and at +1 it's bonded to a neighbouring O, wherever the two then lie. A lone N with two holes, or one that is bonded to several O, wasn't searched. A single hole counts as trapped if two atoms have at least 0.45 of its spin in r²SCAN, by Hirshfeld's moments. r²SCAN tends to spread a hole, and to distort the film too little about it. It may find none where a hybrid would, and the hybrids' single points may bind one too weakly. That, or a missed form, would make the correlation energy U too low. A formation energy has the Fermi level at the same method's conduction edge, counts N from ½N₂ and O from ½O₂ at rest, and has Kumagai and Oba's correction for a charge's images. A level (q/q′) is the Fermi level at which those charges' lowest forms tie. Unless they say otherwise, levels are counted from the same method's conduction edge in the perfect cell, with its atoms at rest, so a positive one is in the band. The valence edge is that cell's highest filled level, and a level under it means that the holes would rather be in the band. Two charges' forms may lie at different places, and what is calculated from both then includes the energy of that move. A site that has no such form, as one that traps nothing, has no value. At 30 sites of ten such defects in three compositions, r²SCAN's search was repeated with up to twice the starts and other random shakes. Of their 55 forms, 51 kept their energy within 0.05 eV. The other four differed by 0.3 to 0.5 eV (20 to 35% of r²SCAN's mean gap), two each way, so a search can miss a lower form. In cells four times as large, relaxed again in r²SCAN at the lower cutoff and with no new search, 55 formation energies moved by 0.13 eV, and 39 levels by 0.12 (root mean squares; both about 9% of that gap). Those of charged added O, of two holes and of two trapped electrons moved by up to 0.5. At the same structures, 16 r²SCAN levels differed in VASP by 0.04 eV, and 47 formation energies by 0.08 (root mean squares; 3 and 6% of that gap). From each method's conduction edge, 27 two-electron levels of added O, and of N, F or Cl in an O's place, lay on average 0.60 eV higher in r²SCAN than in the RPA with G₀W₀'s edge, and 0.42 higher in HSE06 (20 and 14% of G₀W₀'s gap). DD-PBE0's and HISS's differed from the RPA's by 2 and 4% of it (root mean squares). No energy or level of this defect in an amorphous film was compared with a measurement, so those and their trends with composition are unchecked. In crystals, the enthalpies of making Zn₃N₂, GaN and InN from their metals' oxides and N₂, with O₂ given off, were compared with measured ones, at 298 K and with r²SCAN's harmonic modes. HSE06's were 8% too low (0.39 eV for each N; a root mean square), which misses our bar of 0.2 eV, DD-PBE0's 8%, r²SCAN's 6% and HISS's 3%. HSE06's changes between metals were off by 22% of the measured changes, within our bar of 50%. In crystalline ZnO, the (0/−1) level's depth under the conduction edge was compared with a measured optical threshold. HSE06's was 45% too shallow (0.95 eV), which misses our bar of 0.3 eV, r²SCAN's 72%, DD-PBE0's 30% and HISS's 27%, though a threshold can overstate a level's depth. There HSE06 puts most of the neutral form's hole on N, as is observed. The level's change between oxides is unchecked. HSE06's gap of amorphous InGaZnO₄ is 21% under measured ones, and DD-PBE0's and HISS's are 8 to 9% over."], "members": [{"member": "cell 1, site 110 (InGaZn)", "r²SCAN": -0.53, "HSE06": -0.89, "DD-PBE0": -1.35, "HISS": -1.13, "HSE06, relaxed": -0.91}, {"member": "cell 1, site 167 (InGaZn)", "r²SCAN": -0.78, "HSE06": -1.12, "DD-PBE0": -1.59, "HISS": -1.35, "HSE06, relaxed": -1.15}, {"member": "cell 2, site 117 (In2Zn2)", "r²SCAN": -0.55, "HSE06": -1.07, "DD-PBE0": -1.63, "HISS": -1.48, "HSE06, relaxed": -1.07}, {"member": "cell 2, site 87 (In2Zn)", "r²SCAN": -0.5, "HSE06": -0.81, "DD-PBE0": -1.3, "HISS": -1.05, "HSE06, relaxed": -0.86}, {"member": "cell 3, site 140 (Ga2Zn)", "r²SCAN": -0.51, "HSE06": -0.83, "DD-PBE0": -1.26, "HISS": -0.91, "HSE06, relaxed": -0.88}, {"member": "cell 3, site 156 (Ga2Zn)", "r²SCAN": -0.26, "HSE06": -0.55, "DD-PBE0": -1.02, "HISS": -0.77, "HSE06, relaxed": -0.59}, {"member": "cell 4, site 124 (In2Zn2)", "r²SCAN": -0.86, "HSE06": -1.28, "DD-PBE0": -1.78, "HISS": -1.55, "HSE06, relaxed": -1.3}, {"member": "cell 4, site 93 (Ga2Zn)", "r²SCAN": -0.34, "HSE06": -0.69, "DD-PBE0": -1.16, "HISS": -0.9, "HSE06, relaxed": -0.74}, {"member": "cell 5, site 109 (Ga2Zn)", "r²SCAN": -0.28, "HSE06": -0.64, "DD-PBE0": -1.08, "HISS": -0.78, "HSE06, relaxed": -0.67}, {"member": "cell 5, site 151 (Ga2Zn)", "r²SCAN": -0.2, "HSE06": -0.49, "DD-PBE0": -0.97, "HISS": -0.77, "HSE06, relaxed": -0.52}, {"member": "cell 6, site 159 (In2Ga)", "r²SCAN": -0.16, "HSE06": -0.42, "DD-PBE0": -0.87, "HISS": -0.57, "HSE06, relaxed": -0.47}, {"member": "cell 6, site 94 (In2Ga)", "r²SCAN": -0.98, "HSE06": -1.37, "DD-PBE0": -1.87, "HISS": -1.68, "HSE06, relaxed": -1.4}, {"member": "cell 7, site 142 (Ga2Zn2)", "r²SCAN": -1.0, "HSE06": -1.34, "DD-PBE0": -1.84, "HISS": -1.63, "HSE06, relaxed": -1.39}, {"member": "cell 7, site 77 (InGaZn)", "r²SCAN": -0.59, "HSE06": -0.93, "DD-PBE0": -1.4, "HISS": -1.14, "HSE06, relaxed": -0.99}, {"member": "cell 8, site 117 (InZn2)", "r²SCAN": -0.53, "HSE06": -0.62, "DD-PBE0": -1.05, "HISS": -0.67, "HSE06, relaxed": -0.64}, {"member": "cell 8, site 75 (Ga2Zn)", "note": "One of its forms is shallow in r²SCAN.", "r²SCAN": 0.07, "HSE06": -0.16, "DD-PBE0": -0.62, "HISS": -0.31, "HSE06, relaxed": -0.2}], "agreement": {"margin": 0.05, "all methods": {"on_each_member's_sign": {"agree": 15, "disagree": 1}, "on_each_pair's_order": {"agree": 96, "disagree": 5, "too_close_to_tell": 19}}, "HSE06 against r²SCAN": {"on_each_member's_sign": {"agree": 15, "disagree": 1}, "on_each_pair's_order": {"agree": 101, "disagree": 1, "too_close_to_tell": 18}, "mean_difference": -0.326, "mean_absolute_difference_as_percent_of_the_mean_size": 64.0, "mean_absolute_difference_in_changes_between_members_as_percent_of_their_mean_size": 27.9}, "DD-PBE0 against r²SCAN": {"on_each_member's_sign": {"agree": 15, "disagree": 1}, "on_each_pair's_order": {"agree": 100, "disagree": 1, "too_close_to_tell": 19}, "mean_difference": -0.799, "mean_absolute_difference_as_percent_of_the_mean_size": 157.1, "mean_absolute_difference_in_changes_between_members_as_percent_of_their_mean_size": 35.5}, "HISS against r²SCAN": {"on_each_member's_sign": {"agree": 15, "disagree": 1}, "on_each_pair's_order": {"agree": 97, "disagree": 5, "too_close_to_tell": 18}, "mean_difference": -0.543, "mean_absolute_difference_as_percent_of_the_mean_size": 106.8, "mean_absolute_difference_in_changes_between_members_as_percent_of_their_mean_size": 53.0}, "HSE06, relaxed against r²SCAN": {"on_each_member's_sign": {"agree": 15, "disagree": 1}, "on_each_pair's_order": {"agree": 103, "disagree": 1, "too_close_to_tell": 16}, "mean_difference": -0.361, "mean_absolute_difference_as_percent_of_the_mean_size": 71.0, "mean_absolute_difference_in_changes_between_members_as_percent_of_their_mean_size": 26.2}}}, {"quantity": "the level (+1/−1) over the valence edge, in eV", "methods_and_checks": ["Plane-wave PAW DFT in our DFT code, in periodic amorphous cells of about 72 metal atoms that a learned potential quenched and r²SCAN relaxed. r²SCAN found the structures, and the hybrids are single points there. DD-PBE0 has 1/ε∞ of exact exchange, and HISS is a double range-separated hybrid. Each site is an O that was chosen at random, apart from its cell's others. \"HSE06, relaxed\" is no single point, but has each structure converged again in HSE06. At each charge DFT relaxed starting structures about the site. Where a first round of those gave a form of the wanted sort, with an even number of electrons, a learned potential proposed more. The lowest form of that sort was taken, which needn't be the lowest in the cell. Where hops were searched, it then settled, step by step, into any lower minimum that it reaches with its charge kept, either over less than 0.2 eV or, if that minimum is no hop away, by a way no higher than its lowest hop. The film wasn't annealed about it. At −1 it's the ion N³⁻ at the chosen O's site, or within 2.5 Å of it. At 0 that N has one hole, and at +1 it's bonded to a neighbouring O, wherever the two then lie. A lone N with two holes, or one that is bonded to several O, wasn't searched. A single hole counts as trapped if two atoms have at least 0.45 of its spin in r²SCAN, by Hirshfeld's moments. r²SCAN tends to spread a hole, and to distort the film too little about it. It may find none where a hybrid would, and the hybrids' single points may bind one too weakly. That, or a missed form, would make the correlation energy U too low. A formation energy has the Fermi level at the same method's conduction edge, counts N from ½N₂ and O from ½O₂ at rest, and has Kumagai and Oba's correction for a charge's images. A level (q/q′) is the Fermi level at which those charges' lowest forms tie. Unless they say otherwise, levels are counted from the same method's conduction edge in the perfect cell, with its atoms at rest, so a positive one is in the band. The valence edge is that cell's highest filled level, and a level under it means that the holes would rather be in the band. Two charges' forms may lie at different places, and what is calculated from both then includes the energy of that move. A site that has no such form, as one that traps nothing, has no value. At 30 sites of ten such defects in three compositions, r²SCAN's search was repeated with up to twice the starts and other random shakes. Of their 55 forms, 51 kept their energy within 0.05 eV. The other four differed by 0.3 to 0.5 eV (20 to 35% of r²SCAN's mean gap), two each way, so a search can miss a lower form. In cells four times as large, relaxed again in r²SCAN at the lower cutoff and with no new search, 55 formation energies moved by 0.13 eV, and 39 levels by 0.12 (root mean squares; both about 9% of that gap). Those of charged added O, of two holes and of two trapped electrons moved by up to 0.5. At the same structures, 16 r²SCAN levels differed in VASP by 0.04 eV, and 47 formation energies by 0.08 (root mean squares; 3 and 6% of that gap). From each method's conduction edge, 27 two-electron levels of added O, and of N, F or Cl in an O's place, lay on average 0.60 eV higher in r²SCAN than in the RPA with G₀W₀'s edge, and 0.42 higher in HSE06 (20 and 14% of G₀W₀'s gap). DD-PBE0's and HISS's differed from the RPA's by 2 and 4% of it (root mean squares). No energy or level of this defect in an amorphous film was compared with a measurement, so those and their trends with composition are unchecked. In crystals, the enthalpies of making Zn₃N₂, GaN and InN from their metals' oxides and N₂, with O₂ given off, were compared with measured ones, at 298 K and with r²SCAN's harmonic modes. HSE06's were 8% too low (0.39 eV for each N; a root mean square), which misses our bar of 0.2 eV, DD-PBE0's 8%, r²SCAN's 6% and HISS's 3%. HSE06's changes between metals were off by 22% of the measured changes, within our bar of 50%. In crystalline ZnO, the (0/−1) level's depth under the conduction edge was compared with a measured optical threshold. HSE06's was 45% too shallow (0.95 eV), which misses our bar of 0.3 eV, r²SCAN's 72%, DD-PBE0's 30% and HISS's 27%, though a threshold can overstate a level's depth. There HSE06 puts most of the neutral form's hole on N, as is observed. The level's change between oxides is unchecked. HSE06's gap of amorphous InGaZnO₄ is 21% under measured ones, and DD-PBE0's and HISS's are 8 to 9% over."], "members": [{"member": "cell 1, site 110 (InGaZn)", "note": "Its charges' forms lie 2.2 Å apart.", "r²SCAN": 0.53, "HSE06": 1.44, "DD-PBE0": 2.16, "HISS": 1.94, "HSE06, relaxed": 1.48}, {"member": "cell 1, site 167 (InGaZn)", "r²SCAN": 0.23, "HSE06": 1.2, "DD-PBE0": 1.93, "HISS": 1.69, "HSE06, relaxed": 1.24}, {"member": "cell 2, site 117 (In2Zn2)", "r²SCAN": 0.54, "HSE06": 1.49, "DD-PBE0": 2.22, "HISS": 1.96, "HSE06, relaxed": 1.52}, {"member": "cell 2, site 87 (In2Zn)", "r²SCAN": 0.75, "HSE06": 1.74, "DD-PBE0": 2.5, "HISS": 2.34, "HSE06, relaxed": 1.76}, {"member": "cell 3, site 140 (Ga2Zn)", "note": "Its charges' forms lie 2.1 Å apart.", "r²SCAN": 0.31, "HSE06": 1.2, "DD-PBE0": 1.91, "HISS": 1.7, "HSE06, relaxed": 1.19}, {"member": "cell 3, site 156 (Ga2Zn)", "r²SCAN": 0.43, "HSE06": 1.36, "DD-PBE0": 2.06, "HISS": 1.8, "HSE06, relaxed": 1.35}, {"member": "cell 4, site 124 (In2Zn2)", "r²SCAN": 0.76, "HSE06": 1.57, "DD-PBE0": 2.26, "HISS": 1.98, "HSE06, relaxed": 1.6}, {"member": "cell 4, site 93 (Ga2Zn)", "r²SCAN": 0.8, "HSE06": 1.66, "DD-PBE0": 2.37, "HISS": 2.13, "HSE06, relaxed": 1.69}, {"member": "cell 5, site 109 (Ga2Zn)", "r²SCAN": 0.61, "HSE06": 1.54, "DD-PBE0": 2.28, "HISS": 2.07, "HSE06, relaxed": 1.57}, {"member": "cell 5, site 151 (Ga2Zn)", "r²SCAN": 0.8, "HSE06": 1.71, "DD-PBE0": 2.4, "HISS": 2.08, "HSE06, relaxed": 1.75}, {"member": "cell 6, site 159 (In2Ga)", "r²SCAN": 0.64, "HSE06": 1.63, "DD-PBE0": 2.36, "HISS": 2.14, "HSE06, relaxed": 1.68}, {"member": "cell 6, site 94 (In2Ga)", "r²SCAN": 0.45, "HSE06": 1.38, "DD-PBE0": 2.11, "HISS": 1.88, "HSE06, relaxed": 1.42}, {"member": "cell 7, site 142 (Ga2Zn2)", "r²SCAN": 0.12, "HSE06": 1.04, "DD-PBE0": 1.73, "HISS": 1.45, "HSE06, relaxed": 1.01}, {"member": "cell 7, site 77 (InGaZn)", "r²SCAN": 0.21, "HSE06": 1.05, "DD-PBE0": 1.76, "HISS": 1.48, "HSE06, relaxed": 1.03}, {"member": "cell 8, site 117 (InZn2)", "r²SCAN": 0.53, "HSE06": 1.59, "DD-PBE0": 2.33, "HISS": 2.17, "HSE06, relaxed": 1.62}, {"member": "cell 8, site 75 (Ga2Zn)", "note": "One of its forms is shallow in r²SCAN.", "r²SCAN": 0.8, "HSE06": 1.74, "DD-PBE0": 2.46, "HISS": 2.21, "HSE06, relaxed": 1.76}], "agreement": {"margin": 0.05, "all methods": {"on_each_member's_sign": {"agree": 16, "disagree": 0}, "on_each_pair's_order": {"agree": 87, "disagree": 6, "too_close_to_tell": 27}}, "HSE06 against r²SCAN": {"on_each_member's_sign": {"agree": 16, "disagree": 0}, "on_each_pair's_order": {"agree": 95, "disagree": 1, "too_close_to_tell": 24}, "mean_difference": 0.927, "mean_absolute_difference_as_percent_of_the_mean_size": 174.3, "mean_absolute_difference_in_changes_between_members_as_percent_of_their_mean_size": 26.3}, "DD-PBE0 against r²SCAN": {"on_each_member's_sign": {"agree": 16, "disagree": 0}, "on_each_pair's_order": {"agree": 92, "disagree": 2, "too_close_to_tell": 26}, "mean_difference": 1.65, "mean_absolute_difference_as_percent_of_the_mean_size": 309.4, "mean_absolute_difference_in_changes_between_members_as_percent_of_their_mean_size": 33.6}, "HISS against r²SCAN": {"on_each_member's_sign": {"agree": 16, "disagree": 0}, "on_each_pair's_order": {"agree": 89, "disagree": 6, "too_close_to_tell": 25}, "mean_difference": 1.41, "mean_absolute_difference_as_percent_of_the_mean_size": 264.5, "mean_absolute_difference_in_changes_between_members_as_percent_of_their_mean_size": 48.5}, "HSE06, relaxed against r²SCAN": {"on_each_member's_sign": {"agree": 16, "disagree": 0}, "on_each_pair's_order": {"agree": 96, "disagree": 1, "too_close_to_tell": 23}, "mean_difference": 0.948, "mean_absolute_difference_as_percent_of_the_mean_size": 178.1, "mean_absolute_difference_in_changes_between_members_as_percent_of_their_mean_size": 31.9}}}, {"quantity": "the level (+1/0) over the valence edge, in eV", "methods_and_checks": ["Plane-wave PAW DFT in our DFT code, in periodic amorphous cells of about 72 metal atoms that a learned potential quenched and r²SCAN relaxed. r²SCAN found the structures, and the hybrids are single points there. DD-PBE0 has 1/ε∞ of exact exchange, and HISS is a double range-separated hybrid. Each site is an O that was chosen at random, apart from its cell's others. \"HSE06, relaxed\" is no single point, but has each structure converged again in HSE06. At each charge DFT relaxed starting structures about the site. Where a first round of those gave a form of the wanted sort, with an even number of electrons, a learned potential proposed more. The lowest form of that sort was taken, which needn't be the lowest in the cell. Where hops were searched, it then settled, step by step, into any lower minimum that it reaches with its charge kept, either over less than 0.2 eV or, if that minimum is no hop away, by a way no higher than its lowest hop. The film wasn't annealed about it. At −1 it's the ion N³⁻ at the chosen O's site, or within 2.5 Å of it. At 0 that N has one hole, and at +1 it's bonded to a neighbouring O, wherever the two then lie. A lone N with two holes, or one that is bonded to several O, wasn't searched. A single hole counts as trapped if two atoms have at least 0.45 of its spin in r²SCAN, by Hirshfeld's moments. r²SCAN tends to spread a hole, and to distort the film too little about it. It may find none where a hybrid would, and the hybrids' single points may bind one too weakly. That, or a missed form, would make the correlation energy U too low. A formation energy has the Fermi level at the same method's conduction edge, counts N from ½N₂ and O from ½O₂ at rest, and has Kumagai and Oba's correction for a charge's images. A level (q/q′) is the Fermi level at which those charges' lowest forms tie. Unless they say otherwise, levels are counted from the same method's conduction edge in the perfect cell, with its atoms at rest, so a positive one is in the band. The valence edge is that cell's highest filled level, and a level under it means that the holes would rather be in the band. Two charges' forms may lie at different places, and what is calculated from both then includes the energy of that move. A site that has no such form, as one that traps nothing, has no value. At 30 sites of ten such defects in three compositions, r²SCAN's search was repeated with up to twice the starts and other random shakes. Of their 55 forms, 51 kept their energy within 0.05 eV. The other four differed by 0.3 to 0.5 eV (20 to 35% of r²SCAN's mean gap), two each way, so a search can miss a lower form. In cells four times as large, relaxed again in r²SCAN at the lower cutoff and with no new search, 55 formation energies moved by 0.13 eV, and 39 levels by 0.12 (root mean squares; both about 9% of that gap). Those of charged added O, of two holes and of two trapped electrons moved by up to 0.5. At the same structures, 16 r²SCAN levels differed in VASP by 0.04 eV, and 47 formation energies by 0.08 (root mean squares; 3 and 6% of that gap). From each method's conduction edge, 27 two-electron levels of added O, and of N, F or Cl in an O's place, lay on average 0.60 eV higher in r²SCAN than in the RPA with G₀W₀'s edge, and 0.42 higher in HSE06 (20 and 14% of G₀W₀'s gap). DD-PBE0's and HISS's differed from the RPA's by 2 and 4% of it (root mean squares). No energy or level of this defect in an amorphous film was compared with a measurement, so those and their trends with composition are unchecked. In crystals, the enthalpies of making Zn₃N₂, GaN and InN from their metals' oxides and N₂, with O₂ given off, were compared with measured ones, at 298 K and with r²SCAN's harmonic modes. HSE06's were 8% too low (0.39 eV for each N; a root mean square), which misses our bar of 0.2 eV, DD-PBE0's 8%, r²SCAN's 6% and HISS's 3%. HSE06's changes between metals were off by 22% of the measured changes, within our bar of 50%. In crystalline ZnO, the (0/−1) level's depth under the conduction edge was compared with a measured optical threshold. HSE06's was 45% too shallow (0.95 eV), which misses our bar of 0.3 eV, r²SCAN's 72%, DD-PBE0's 30% and HISS's 27%, though a threshold can overstate a level's depth. There HSE06 puts most of the neutral form's hole on N, as is observed. The level's change between oxides is unchecked. HSE06's gap of amorphous InGaZnO₄ is 21% under measured ones, and DD-PBE0's and HISS's are 8 to 9% over."], "members": [{"member": "cell 1, site 110 (InGaZn)", "r²SCAN": 0.09, "HSE06": 1.1, "DD-PBE0": 1.76, "HISS": 1.45, "HSE06, relaxed": 1.14}, {"member": "cell 1, site 167 (InGaZn)", "r²SCAN": -0.26, "HSE06": 0.85, "DD-PBE0": 1.54, "HISS": 1.17, "HSE06, relaxed": 0.9}, {"member": "cell 2, site 117 (In2Zn2)", "r²SCAN": 0.36, "HSE06": 1.64, "DD-PBE0": 2.4, "HISS": 2.12, "HSE06, relaxed": 1.62}, {"member": "cell 2, site 87 (In2Zn)", "r²SCAN": 0.73, "HSE06": 1.87, "DD-PBE0": 2.63, "HISS": 2.45, "HSE06, relaxed": 1.9}, {"member": "cell 3, site 140 (Ga2Zn)", "r²SCAN": -0.11, "HSE06": 0.87, "DD-PBE0": 1.46, "HISS": 1.09, "HSE06, relaxed": 0.86}, {"member": "cell 3, site 156 (Ga2Zn)", "r²SCAN": -0.13, "HSE06": 0.92, "DD-PBE0": 1.54, "HISS": 1.16, "HSE06, relaxed": 0.89}, {"member": "cell 4, site 124 (In2Zn2)", "r²SCAN": 0.82, "HSE06": 1.77, "DD-PBE0": 2.39, "HISS": 1.97, "HSE06, relaxed": 1.77}, {"member": "cell 4, site 93 (Ga2Zn)", "r²SCAN": 0.37, "HSE06": 1.35, "DD-PBE0": 1.98, "HISS": 1.63, "HSE06, relaxed": 1.39}, {"member": "cell 5, site 109 (Ga2Zn)", "r²SCAN": 0.16, "HSE06": 1.22, "DD-PBE0": 1.9, "HISS": 1.54, "HSE06, relaxed": 1.26}, {"member": "cell 5, site 151 (Ga2Zn)", "r²SCAN": 0.45, "HSE06": 1.43, "DD-PBE0": 2.02, "HISS": 1.55, "HSE06, relaxed": 1.46}, {"member": "cell 6, site 159 (In2Ga)", "r²SCAN": 0.04, "HSE06": 1.14, "DD-PBE0": 1.79, "HISS": 1.41, "HSE06, relaxed": 1.2}, {"member": "cell 6, site 94 (In2Ga)", "r²SCAN": 0.48, "HSE06": 1.57, "DD-PBE0": 2.28, "HISS": 2.0, "HSE06, relaxed": 1.61}, {"member": "cell 7, site 142 (Ga2Zn2)", "r²SCAN": -0.11, "HSE06": 0.94, "DD-PBE0": 1.58, "HISS": 1.17, "HSE06, relaxed": 0.91}, {"member": "cell 7, site 77 (InGaZn)", "r²SCAN": -0.34, "HSE06": 0.55, "DD-PBE0": 1.2, "HISS": 0.73, "HSE06, relaxed": 0.54}, {"member": "cell 8, site 117 (InZn2)", "r²SCAN": 0.13, "HSE06": 1.21, "DD-PBE0": 1.87, "HISS": 1.54, "HSE06, relaxed": 1.22}, {"member": "cell 8, site 75 (Ga2Zn)", "r²SCAN": 0.06, "HSE06": 1.05, "DD-PBE0": 1.68, "HISS": 1.25, "HSE06, relaxed": 1.07}], "agreement": {"margin": 0.05, "all methods": {"on_each_member's_sign": {"agree": 10, "disagree": 5, "too_close_to_tell": 1}, "on_each_pair's_order": {"agree": 98, "disagree": 6, "too_close_to_tell": 16}}, "HSE06 against r²SCAN": {"on_each_member's_sign": {"agree": 10, "disagree": 5, "too_close_to_tell": 1}, "on_each_pair's_order": {"agree": 106, "disagree": 3, "too_close_to_tell": 11}, "mean_difference": 1.05, "mean_absolute_difference_as_percent_of_the_mean_size": 360.8, "mean_absolute_difference_in_changes_between_members_as_percent_of_their_mean_size": 25.8}, "DD-PBE0 against r²SCAN": {"on_each_member's_sign": {"agree": 10, "disagree": 5, "too_close_to_tell": 1}, "on_each_pair's_order": {"agree": 102, "disagree": 4, "too_close_to_tell": 14}, "mean_difference": 1.71, "mean_absolute_difference_as_percent_of_the_mean_size": 587.9, "mean_absolute_difference_in_changes_between_members_as_percent_of_their_mean_size": 38.5}, "HISS against r²SCAN": {"on_each_member's_sign": {"agree": 10, "disagree": 5, "too_close_to_tell": 1}, "on_each_pair's_order": {"agree": 99, "disagree": 6, "too_close_to_tell": 15}, "mean_difference": 1.34, "mean_absolute_difference_as_percent_of_the_mean_size": 463.1, "mean_absolute_difference_in_changes_between_members_as_percent_of_their_mean_size": 57.2}, "HSE06, relaxed against r²SCAN": {"on_each_member's_sign": {"agree": 10, "disagree": 5, "too_close_to_tell": 1}, "on_each_pair's_order": {"agree": 103, "disagree": 2, "too_close_to_tell": 15}, "mean_difference": 1.06, "mean_absolute_difference_as_percent_of_the_mean_size": 366.4, "mean_absolute_difference_in_changes_between_members_as_percent_of_their_mean_size": 28.5}}}, {"quantity": "the level (0/−1) over the valence edge, in eV", "methods_and_checks": ["Plane-wave PAW DFT in our DFT code, in periodic amorphous cells of about 72 metal atoms that a learned potential quenched and r²SCAN relaxed. r²SCAN found the structures, and the hybrids are single points there. DD-PBE0 has 1/ε∞ of exact exchange, and HISS is a double range-separated hybrid. Each site is an O that was chosen at random, apart from its cell's others. \"HSE06, relaxed\" is no single point, but has each structure converged again in HSE06. At each charge DFT relaxed starting structures about the site. Where a first round of those gave a form of the wanted sort, with an even number of electrons, a learned potential proposed more. The lowest form of that sort was taken, which needn't be the lowest in the cell. Where hops were searched, it then settled, step by step, into any lower minimum that it reaches with its charge kept, either over less than 0.2 eV or, if that minimum is no hop away, by a way no higher than its lowest hop. The film wasn't annealed about it. At −1 it's the ion N³⁻ at the chosen O's site, or within 2.5 Å of it. At 0 that N has one hole, and at +1 it's bonded to a neighbouring O, wherever the two then lie. A lone N with two holes, or one that is bonded to several O, wasn't searched. A single hole counts as trapped if two atoms have at least 0.45 of its spin in r²SCAN, by Hirshfeld's moments. r²SCAN tends to spread a hole, and to distort the film too little about it. It may find none where a hybrid would, and the hybrids' single points may bind one too weakly. That, or a missed form, would make the correlation energy U too low. A formation energy has the Fermi level at the same method's conduction edge, counts N from ½N₂ and O from ½O₂ at rest, and has Kumagai and Oba's correction for a charge's images. A level (q/q′) is the Fermi level at which those charges' lowest forms tie. Unless they say otherwise, levels are counted from the same method's conduction edge in the perfect cell, with its atoms at rest, so a positive one is in the band. The valence edge is that cell's highest filled level, and a level under it means that the holes would rather be in the band. Two charges' forms may lie at different places, and what is calculated from both then includes the energy of that move. A site that has no such form, as one that traps nothing, has no value. At 30 sites of ten such defects in three compositions, r²SCAN's search was repeated with up to twice the starts and other random shakes. Of their 55 forms, 51 kept their energy within 0.05 eV. The other four differed by 0.3 to 0.5 eV (20 to 35% of r²SCAN's mean gap), two each way, so a search can miss a lower form. In cells four times as large, relaxed again in r²SCAN at the lower cutoff and with no new search, 55 formation energies moved by 0.13 eV, and 39 levels by 0.12 (root mean squares; both about 9% of that gap). Those of charged added O, of two holes and of two trapped electrons moved by up to 0.5. At the same structures, 16 r²SCAN levels differed in VASP by 0.04 eV, and 47 formation energies by 0.08 (root mean squares; 3 and 6% of that gap). From each method's conduction edge, 27 two-electron levels of added O, and of N, F or Cl in an O's place, lay on average 0.60 eV higher in r²SCAN than in the RPA with G₀W₀'s edge, and 0.42 higher in HSE06 (20 and 14% of G₀W₀'s gap). DD-PBE0's and HISS's differed from the RPA's by 2 and 4% of it (root mean squares). No energy or level of this defect in an amorphous film was compared with a measurement, so those and their trends with composition are unchecked. In crystals, the enthalpies of making Zn₃N₂, GaN and InN from their metals' oxides and N₂, with O₂ given off, were compared with measured ones, at 298 K and with r²SCAN's harmonic modes. HSE06's were 8% too low (0.39 eV for each N; a root mean square), which misses our bar of 0.2 eV, DD-PBE0's 8%, r²SCAN's 6% and HISS's 3%. HSE06's changes between metals were off by 22% of the measured changes, within our bar of 50%. In crystalline ZnO, the (0/−1) level's depth under the conduction edge was compared with a measured optical threshold. HSE06's was 45% too shallow (0.95 eV), which misses our bar of 0.3 eV, r²SCAN's 72%, DD-PBE0's 30% and HISS's 27%, though a threshold can overstate a level's depth. There HSE06 puts most of the neutral form's hole on N, as is observed. The level's change between oxides is unchecked. HSE06's gap of amorphous InGaZnO₄ is 21% under measured ones, and DD-PBE0's and HISS's are 8 to 9% over."], "members": [{"member": "cell 1, site 110 (InGaZn)", "r²SCAN": 0.98, "HSE06": 1.78, "DD-PBE0": 2.56, "HISS": 2.42, "HSE06, relaxed": 1.82}, {"member": "cell 1, site 167 (InGaZn)", "r²SCAN": 0.72, "HSE06": 1.54, "DD-PBE0": 2.33, "HISS": 2.2, "HSE06, relaxed": 1.58}, {"member": "cell 2, site 117 (In2Zn2)", "r²SCAN": 0.72, "HSE06": 1.34, "DD-PBE0": 2.04, "HISS": 1.81, "HSE06, relaxed": 1.41}, {"member": "cell 2, site 87 (In2Zn)", "r²SCAN": 0.77, "HSE06": 1.61, "DD-PBE0": 2.37, "HISS": 2.24, "HSE06, relaxed": 1.62}, {"member": "cell 3, site 140 (Ga2Zn)", "r²SCAN": 0.73, "HSE06": 1.53, "DD-PBE0": 2.35, "HISS": 2.32, "HSE06, relaxed": 1.51}, {"member": "cell 3, site 156 (Ga2Zn)", "r²SCAN": 0.98, "HSE06": 1.81, "DD-PBE0": 2.58, "HISS": 2.45, "HSE06, relaxed": 1.8}, {"member": "cell 4, site 124 (In2Zn2)", "r²SCAN": 0.69, "HSE06": 1.38, "DD-PBE0": 2.12, "HISS": 1.99, "HSE06, relaxed": 1.42}, {"member": "cell 4, site 93 (Ga2Zn)", "r²SCAN": 1.22, "HSE06": 1.97, "DD-PBE0": 2.75, "HISS": 2.63, "HSE06, relaxed": 1.99}, {"member": "cell 5, site 109 (Ga2Zn)", "r²SCAN": 1.07, "HSE06": 1.85, "DD-PBE0": 2.66, "HISS": 2.6, "HSE06, relaxed": 1.88}, {"member": "cell 5, site 151 (Ga2Zn)", "r²SCAN": 1.15, "HSE06": 2.0, "DD-PBE0": 2.77, "HISS": 2.61, "HSE06, relaxed": 2.03}, {"member": "cell 6, site 159 (In2Ga)", "r²SCAN": 1.24, "HSE06": 2.13, "DD-PBE0": 2.94, "HISS": 2.87, "HSE06, relaxed": 2.17}, {"member": "cell 6, site 94 (In2Ga)", "r²SCAN": 0.42, "HSE06": 1.18, "DD-PBE0": 1.94, "HISS": 1.76, "HSE06, relaxed": 1.23}, {"member": "cell 7, site 142 (Ga2Zn2)", "r²SCAN": 0.34, "HSE06": 1.13, "DD-PBE0": 1.88, "HISS": 1.72, "HSE06, relaxed": 1.11}, {"member": "cell 7, site 77 (InGaZn)", "r²SCAN": 0.75, "HSE06": 1.55, "DD-PBE0": 2.33, "HISS": 2.22, "HSE06, relaxed": 1.51}, {"member": "cell 8, site 117 (InZn2)", "r²SCAN": 0.93, "HSE06": 1.97, "DD-PBE0": 2.79, "HISS": 2.8, "HSE06, relaxed": 2.01}, {"member": "cell 8, site 75 (Ga2Zn)", "note": "One of its forms is shallow in r²SCAN.", "r²SCAN": 1.53, "HSE06": 2.43, "DD-PBE0": 3.23, "HISS": 3.16, "HSE06, relaxed": 2.45}], "agreement": {"margin": 0.05, "all methods": {"on_each_member's_sign": {"agree": 16, "disagree": 0}, "on_each_pair's_order": {"agree": 94, "disagree": 5, "too_close_to_tell": 21}}, "HSE06 against r²SCAN": {"on_each_member's_sign": {"agree": 16, "disagree": 0}, "on_each_pair's_order": {"agree": 97, "disagree": 1, "too_close_to_tell": 22}, "mean_difference": 0.81, "mean_absolute_difference_as_percent_of_the_mean_size": 91.0, "mean_absolute_difference_in_changes_between_members_as_percent_of_their_mean_size": 28.2}, "DD-PBE0 against r²SCAN": {"on_each_member's_sign": {"agree": 16, "disagree": 0}, "on_each_pair's_order": {"agree": 99, "disagree": 1, "too_close_to_tell": 20}, "mean_difference": 1.59, "mean_absolute_difference_as_percent_of_the_mean_size": 178.4, "mean_absolute_difference_in_changes_between_members_as_percent_of_their_mean_size": 35.5}, "HISS against r²SCAN": {"on_each_member's_sign": {"agree": 16, "disagree": 0}, "on_each_pair's_order": {"agree": 95, "disagree": 3, "too_close_to_tell": 22}, "mean_difference": 1.47, "mean_absolute_difference_as_percent_of_the_mean_size": 165.4, "mean_absolute_difference_in_changes_between_members_as_percent_of_their_mean_size": 51.8}, "HSE06, relaxed against r²SCAN": {"on_each_member's_sign": {"agree": 16, "disagree": 0}, "on_each_pair's_order": {"agree": 99, "disagree": 1, "too_close_to_tell": 20}, "mean_difference": 0.831, "mean_absolute_difference_as_percent_of_the_mean_size": 93.4, "mean_absolute_difference_in_changes_between_members_as_percent_of_their_mean_size": 28.7}}}, {"quantity": "the correlation energy U, which is the second electron's level less the first's, in eV", "methods_and_checks": ["Plane-wave PAW DFT in our DFT code, in periodic amorphous cells of about 72 metal atoms that a learned potential quenched and r²SCAN relaxed. r²SCAN found the structures, and the hybrids are single points there. DD-PBE0 has 1/ε∞ of exact exchange, and HISS is a double range-separated hybrid. Each site is an O that was chosen at random, apart from its cell's others. \"HSE06, relaxed\" is no single point, but has each structure converged again in HSE06. At each charge DFT relaxed starting structures about the site. Where a first round of those gave a form of the wanted sort, with an even number of electrons, a learned potential proposed more. The lowest form of that sort was taken, which needn't be the lowest in the cell. Where hops were searched, it then settled, step by step, into any lower minimum that it reaches with its charge kept, either over less than 0.2 eV or, if that minimum is no hop away, by a way no higher than its lowest hop. The film wasn't annealed about it. At −1 it's the ion N³⁻ at the chosen O's site, or within 2.5 Å of it. At 0 that N has one hole, and at +1 it's bonded to a neighbouring O, wherever the two then lie. A lone N with two holes, or one that is bonded to several O, wasn't searched. A single hole counts as trapped if two atoms have at least 0.45 of its spin in r²SCAN, by Hirshfeld's moments. r²SCAN tends to spread a hole, and to distort the film too little about it. It may find none where a hybrid would, and the hybrids' single points may bind one too weakly. That, or a missed form, would make the correlation energy U too low. A formation energy has the Fermi level at the same method's conduction edge, counts N from ½N₂ and O from ½O₂ at rest, and has Kumagai and Oba's correction for a charge's images. A level (q/q′) is the Fermi level at which those charges' lowest forms tie. Unless they say otherwise, levels are counted from the same method's conduction edge in the perfect cell, with its atoms at rest, so a positive one is in the band. The valence edge is that cell's highest filled level, and a level under it means that the holes would rather be in the band. Two charges' forms may lie at different places, and what is calculated from both then includes the energy of that move. A site that has no such form, as one that traps nothing, has no value. At 30 sites of ten such defects in three compositions, r²SCAN's search was repeated with up to twice the starts and other random shakes. Of their 55 forms, 51 kept their energy within 0.05 eV. The other four differed by 0.3 to 0.5 eV (20 to 35% of r²SCAN's mean gap), two each way, so a search can miss a lower form. In cells four times as large, relaxed again in r²SCAN at the lower cutoff and with no new search, 55 formation energies moved by 0.13 eV, and 39 levels by 0.12 (root mean squares; both about 9% of that gap). Those of charged added O, of two holes and of two trapped electrons moved by up to 0.5. At the same structures, 16 r²SCAN levels differed in VASP by 0.04 eV, and 47 formation energies by 0.08 (root mean squares; 3 and 6% of that gap). From each method's conduction edge, 27 two-electron levels of added O, and of N, F or Cl in an O's place, lay on average 0.60 eV higher in r²SCAN than in the RPA with G₀W₀'s edge, and 0.42 higher in HSE06 (20 and 14% of G₀W₀'s gap). DD-PBE0's and HISS's differed from the RPA's by 2 and 4% of it (root mean squares). No energy or level of this defect in an amorphous film was compared with a measurement, so those and their trends with composition are unchecked. In crystals, the enthalpies of making Zn₃N₂, GaN and InN from their metals' oxides and N₂, with O₂ given off, were compared with measured ones, at 298 K and with r²SCAN's harmonic modes. HSE06's were 8% too low (0.39 eV for each N; a root mean square), which misses our bar of 0.2 eV, DD-PBE0's 8%, r²SCAN's 6% and HISS's 3%. HSE06's changes between metals were off by 22% of the measured changes, within our bar of 50%. In crystalline ZnO, the (0/−1) level's depth under the conduction edge was compared with a measured optical threshold. HSE06's was 45% too shallow (0.95 eV), which misses our bar of 0.3 eV, r²SCAN's 72%, DD-PBE0's 30% and HISS's 27%, though a threshold can overstate a level's depth. There HSE06 puts most of the neutral form's hole on N, as is observed. The level's change between oxides is unchecked. HSE06's gap of amorphous InGaZnO₄ is 21% under measured ones, and DD-PBE0's and HISS's are 8 to 9% over."], "members": [{"member": "cell 1, site 110 (InGaZn)", "note": "Its charges' forms lie up to 2.2 Å apart.", "r²SCAN": 0.89, "HSE06": 0.68, "DD-PBE0": 0.8, "HISS": 0.97, "HSE06, relaxed": 0.68}, {"member": "cell 1, site 167 (InGaZn)", "r²SCAN": 0.98, "HSE06": 0.69, "DD-PBE0": 0.79, "HISS": 1.03, "HSE06, relaxed": 0.68}, {"member": "cell 2, site 117 (In2Zn2)", "r²SCAN": 0.36, "HSE06": -0.3, "DD-PBE0": -0.36, "HISS": -0.31, "HSE06, relaxed": -0.21}, {"member": "cell 2, site 87 (In2Zn)", "r²SCAN": 0.04, "HSE06": -0.26, "DD-PBE0": -0.26, "HISS": -0.21, "HSE06, relaxed": -0.28}, {"member": "cell 3, site 140 (Ga2Zn)", "note": "Its charges' forms lie up to 2.1 Å apart.", "r²SCAN": 0.84, "HSE06": 0.66, "DD-PBE0": 0.88, "HISS": 1.22, "HSE06, relaxed": 0.65}, {"member": "cell 3, site 156 (Ga2Zn)", "r²SCAN": 1.11, "HSE06": 0.89, "DD-PBE0": 1.05, "HISS": 1.29, "HSE06, relaxed": 0.9}, {"member": "cell 4, site 124 (In2Zn2)", "r²SCAN": -0.12, "HSE06": -0.38, "DD-PBE0": -0.26, "HISS": 0.01, "HSE06, relaxed": -0.35}, {"member": "cell 4, site 93 (Ga2Zn)", "r²SCAN": 0.85, "HSE06": 0.62, "DD-PBE0": 0.77, "HISS": 1.0, "HSE06, relaxed": 0.6}, {"member": "cell 5, site 109 (Ga2Zn)", "r²SCAN": 0.91, "HSE06": 0.63, "DD-PBE0": 0.77, "HISS": 1.06, "HSE06, relaxed": 0.62}, {"member": "cell 5, site 151 (Ga2Zn)", "r²SCAN": 0.71, "HSE06": 0.57, "DD-PBE0": 0.75, "HISS": 1.07, "HSE06, relaxed": 0.56}, {"member": "cell 6, site 159 (In2Ga)", "r²SCAN": 1.2, "HSE06": 0.99, "DD-PBE0": 1.14, "HISS": 1.46, "HSE06, relaxed": 0.97}, {"member": "cell 6, site 94 (In2Ga)", "r²SCAN": -0.05, "HSE06": -0.4, "DD-PBE0": -0.34, "HISS": -0.23, "HSE06, relaxed": -0.38}, {"member": "cell 7, site 142 (Ga2Zn2)", "r²SCAN": 0.46, "HSE06": 0.2, "DD-PBE0": 0.3, "HISS": 0.55, "HSE06, relaxed": 0.19}, {"member": "cell 7, site 77 (InGaZn)", "r²SCAN": 1.09, "HSE06": 0.99, "DD-PBE0": 1.13, "HISS": 1.48, "HSE06, relaxed": 0.96}, {"member": "cell 8, site 117 (InZn2)", "r²SCAN": 0.8, "HSE06": 0.75, "DD-PBE0": 0.92, "HISS": 1.26, "HSE06, relaxed": 0.78}, {"member": "cell 8, site 75 (Ga2Zn)", "note": "One of its forms is shallow in r²SCAN.", "r²SCAN": 1.46, "HSE06": 1.38, "DD-PBE0": 1.54, "HISS": 1.9, "HSE06, relaxed": 1.38}], "agreement": {"margin": 0.05, "all methods": {"on_each_member's_sign": {"agree": 12, "disagree": 1, "too_close_to_tell": 3}, "on_each_pair's_order": {"agree": 92, "disagree": 13, "too_close_to_tell": 15}}, "HSE06 against r²SCAN": {"on_each_member's_sign": {"agree": 13, "disagree": 1, "too_close_to_tell": 2}, "on_each_pair's_order": {"agree": 102, "disagree": 3, "too_close_to_tell": 15}, "mean_difference": -0.239, "mean_absolute_difference_as_percent_of_the_mean_size": 32.2, "mean_absolute_difference_in_changes_between_members_as_percent_of_their_mean_size": 27.4}, "DD-PBE0 against r²SCAN": {"on_each_member's_sign": {"agree": 13, "disagree": 1, "too_close_to_tell": 2}, "on_each_pair's_order": {"agree": 94, "disagree": 8, "too_close_to_tell": 18}, "mean_difference": -0.119, "mean_absolute_difference_as_percent_of_the_mean_size": 21.5, "mean_absolute_difference_in_changes_between_members_as_percent_of_their_mean_size": 40.0}, "HISS against r²SCAN": {"on_each_member's_sign": {"agree": 12, "disagree": 1, "too_close_to_tell": 3}, "on_each_pair's_order": {"agree": 94, "disagree": 12, "too_close_to_tell": 14}, "mean_difference": 0.126, "mean_absolute_difference_as_percent_of_the_mean_size": 35.6, "mean_absolute_difference_in_changes_between_members_as_percent_of_their_mean_size": 60.3}, "HSE06, relaxed against r²SCAN": {"on_each_member's_sign": {"agree": 13, "disagree": 1, "too_close_to_tell": 2}, "on_each_pair's_order": {"agree": 103, "disagree": 3, "too_close_to_tell": 14}, "mean_difference": -0.236, "mean_absolute_difference_as_percent_of_the_mean_size": 31.8, "mean_absolute_difference_in_changes_between_members_as_percent_of_their_mean_size": 25.4}}}, {"quantity": "the formation energy at charge +1, in eV", "methods_and_checks": ["Plane-wave PAW DFT in our DFT code, in periodic amorphous cells of about 72 metal atoms that a learned potential quenched and r²SCAN relaxed. r²SCAN found the structures, and the hybrids are single points there. DD-PBE0 has 1/ε∞ of exact exchange, and HISS is a double range-separated hybrid. Each site is an O that was chosen at random, apart from its cell's others. \"HSE06, relaxed\" is no single point, but has each structure converged again in HSE06. At each charge DFT relaxed starting structures about the site. Where a first round of those gave a form of the wanted sort, with an even number of electrons, a learned potential proposed more. The lowest form of that sort was taken, which needn't be the lowest in the cell. Where hops were searched, it then settled, step by step, into any lower minimum that it reaches with its charge kept, either over less than 0.2 eV or, if that minimum is no hop away, by a way no higher than its lowest hop. The film wasn't annealed about it. At −1 it's the ion N³⁻ at the chosen O's site, or within 2.5 Å of it. At 0 that N has one hole, and at +1 it's bonded to a neighbouring O, wherever the two then lie. A lone N with two holes, or one that is bonded to several O, wasn't searched. A single hole counts as trapped if two atoms have at least 0.45 of its spin in r²SCAN, by Hirshfeld's moments. r²SCAN tends to spread a hole, and to distort the film too little about it. It may find none where a hybrid would, and the hybrids' single points may bind one too weakly. That, or a missed form, would make the correlation energy U too low. A formation energy has the Fermi level at the same method's conduction edge, counts N from ½N₂ and O from ½O₂ at rest, and has Kumagai and Oba's correction for a charge's images. A level (q/q′) is the Fermi level at which those charges' lowest forms tie. Unless they say otherwise, levels are counted from the same method's conduction edge in the perfect cell, with its atoms at rest, so a positive one is in the band. The valence edge is that cell's highest filled level, and a level under it means that the holes would rather be in the band. Two charges' forms may lie at different places, and what is calculated from both then includes the energy of that move. A site that has no such form, as one that traps nothing, has no value. At 30 sites of ten such defects in three compositions, r²SCAN's search was repeated with up to twice the starts and other random shakes. Of their 55 forms, 51 kept their energy within 0.05 eV. The other four differed by 0.3 to 0.5 eV (20 to 35% of r²SCAN's mean gap), two each way, so a search can miss a lower form. In cells four times as large, relaxed again in r²SCAN at the lower cutoff and with no new search, 55 formation energies moved by 0.13 eV, and 39 levels by 0.12 (root mean squares; both about 9% of that gap). Those of charged added O, of two holes and of two trapped electrons moved by up to 0.5. At the same structures, 16 r²SCAN levels differed in VASP by 0.04 eV, and 47 formation energies by 0.08 (root mean squares; 3 and 6% of that gap). From each method's conduction edge, 27 two-electron levels of added O, and of N, F or Cl in an O's place, lay on average 0.60 eV higher in r²SCAN than in the RPA with G₀W₀'s edge, and 0.42 higher in HSE06 (20 and 14% of G₀W₀'s gap). DD-PBE0's and HISS's differed from the RPA's by 2 and 4% of it (root mean squares). No energy or level of this defect in an amorphous film was compared with a measurement, so those and their trends with composition are unchecked. In crystals, the enthalpies of making Zn₃N₂, GaN and InN from their metals' oxides and N₂, with O₂ given off, were compared with measured ones, at 298 K and with r²SCAN's harmonic modes. HSE06's were 8% too low (0.39 eV for each N; a root mean square), which misses our bar of 0.2 eV, DD-PBE0's 8%, r²SCAN's 6% and HISS's 3%. HSE06's changes between metals were off by 22% of the measured changes, within our bar of 50%. In crystalline ZnO, the (0/−1) level's depth under the conduction edge was compared with a measured optical threshold. HSE06's was 45% too shallow (0.95 eV), which misses our bar of 0.3 eV, r²SCAN's 72%, DD-PBE0's 30% and HISS's 27%, though a threshold can overstate a level's depth. There HSE06 puts most of the neutral form's hole on N, as is observed. The level's change between oxides is unchecked. HSE06's gap of amorphous InGaZnO₄ is 21% under measured ones, and DD-PBE0's and HISS's are 8 to 9% over."], "members": [{"member": "cell 1, site 110 (InGaZn)", "r²SCAN": 5.99, "HSE06": 6.21, "DD-PBE0": 6.82, "HISS": 6.83, "HSE06, relaxed": 6.24}, {"member": "cell 1, site 167 (InGaZn)", "r²SCAN": 6.14, "HSE06": 6.25, "DD-PBE0": 6.82, "HISS": 6.86, "HSE06, relaxed": 6.26}, {"member": "cell 2, site 117 (In2Zn2)", "r²SCAN": 5.5, "HSE06": 5.63, "DD-PBE0": 6.2, "HISS": 6.24, "HSE06, relaxed": 5.68}, {"member": "cell 2, site 87 (In2Zn)", "r²SCAN": 4.96, "HSE06": 5.02, "DD-PBE0": 5.51, "HISS": 5.36, "HSE06, relaxed": 5.06}, {"member": "cell 3, site 140 (Ga2Zn)", "r²SCAN": 5.9, "HSE06": 6.16, "DD-PBE0": 6.84, "HISS": 6.92, "HSE06, relaxed": 6.21}, {"member": "cell 3, site 156 (Ga2Zn)", "r²SCAN": 5.88, "HSE06": 6.06, "DD-PBE0": 6.7, "HISS": 6.75, "HSE06, relaxed": 6.12}, {"member": "cell 4, site 124 (In2Zn2)", "r²SCAN": 5.42, "HSE06": 5.73, "DD-PBE0": 6.39, "HISS": 6.52, "HSE06, relaxed": 5.77}, {"member": "cell 4, site 93 (Ga2Zn)", "r²SCAN": 5.43, "HSE06": 5.65, "DD-PBE0": 6.27, "HISS": 6.32, "HSE06, relaxed": 5.67}, {"member": "cell 5, site 109 (Ga2Zn)", "r²SCAN": 5.68, "HSE06": 5.87, "DD-PBE0": 6.46, "HISS": 6.51, "HSE06, relaxed": 5.88}, {"member": "cell 5, site 151 (Ga2Zn)", "r²SCAN": 5.22, "HSE06": 5.48, "DD-PBE0": 6.15, "HISS": 6.32, "HSE06, relaxed": 5.5}, {"member": "cell 6, site 159 (In2Ga)", "r²SCAN": 6.12, "HSE06": 6.21, "DD-PBE0": 6.84, "HISS": 6.93, "HSE06, relaxed": 6.24}, {"member": "cell 6, site 94 (In2Ga)", "r²SCAN": 5.51, "HSE06": 5.62, "DD-PBE0": 6.18, "HISS": 6.16, "HSE06, relaxed": 5.66}, {"member": "cell 7, site 142 (Ga2Zn2)", "r²SCAN": 6.02, "HSE06": 6.21, "DD-PBE0": 6.84, "HISS": 6.95, "HSE06, relaxed": 6.25}, {"member": "cell 7, site 77 (InGaZn)", "r²SCAN": 6.17, "HSE06": 6.52, "DD-PBE0": 7.13, "HISS": 7.3, "HSE06, relaxed": 6.55}, {"member": "cell 8, site 117 (InZn2)", "r²SCAN": 5.54, "HSE06": 5.72, "DD-PBE0": 6.32, "HISS": 6.36, "HSE06, relaxed": 5.74}, {"member": "cell 8, site 75 (Ga2Zn)", "r²SCAN": 5.86, "HSE06": 6.11, "DD-PBE0": 6.73, "HISS": 6.84, "HSE06, relaxed": 6.14}], "agreement": {"margin": 0.05, "all methods": {"on_each_member's_sign": {"agree": 16, "disagree": 0}, "on_each_pair's_order": {"agree": 88, "disagree": 10, "too_close_to_tell": 22}}, "HSE06 against r²SCAN": {"on_each_member's_sign": {"agree": 16, "disagree": 0}, "on_each_pair's_order": {"agree": 97, "disagree": 2, "too_close_to_tell": 21}, "mean_difference": 0.194, "mean_absolute_difference_as_percent_of_the_mean_size": 3.4, "mean_absolute_difference_in_changes_between_members_as_percent_of_their_mean_size": 22.9}, "DD-PBE0 against r²SCAN": {"on_each_member's_sign": {"agree": 16, "disagree": 0}, "on_each_pair's_order": {"agree": 93, "disagree": 5, "too_close_to_tell": 22}, "mean_difference": 0.804, "mean_absolute_difference_as_percent_of_the_mean_size": 14.1, "mean_absolute_difference_in_changes_between_members_as_percent_of_their_mean_size": 33.2}, "HISS against r²SCAN": {"on_each_member's_sign": {"agree": 16, "disagree": 0}, "on_each_pair's_order": {"agree": 89, "disagree": 10, "too_close_to_tell": 21}, "mean_difference": 0.864, "mean_absolute_difference_as_percent_of_the_mean_size": 15.1, "mean_absolute_difference_in_changes_between_members_as_percent_of_their_mean_size": 51.2}, "HSE06, relaxed against r²SCAN": {"on_each_member's_sign": {"agree": 16, "disagree": 0}, "on_each_pair's_order": {"agree": 96, "disagree": 2, "too_close_to_tell": 22}, "mean_difference": 0.227, "mean_absolute_difference_as_percent_of_the_mean_size": 4.0, "mean_absolute_difference_in_changes_between_members_as_percent_of_their_mean_size": 23.2}}}, {"quantity": "the formation energy at charge 0, in eV", "methods_and_checks": ["Plane-wave PAW DFT in our DFT code, in periodic amorphous cells of about 72 metal atoms that a learned potential quenched and r²SCAN relaxed. r²SCAN found the structures, and the hybrids are single points there. DD-PBE0 has 1/ε∞ of exact exchange, and HISS is a double range-separated hybrid. Each site is an O that was chosen at random, apart from its cell's others. \"HSE06, relaxed\" is no single point, but has each structure converged again in HSE06. At each charge DFT relaxed starting structures about the site. Where a first round of those gave a form of the wanted sort, with an even number of electrons, a learned potential proposed more. The lowest form of that sort was taken, which needn't be the lowest in the cell. Where hops were searched, it then settled, step by step, into any lower minimum that it reaches with its charge kept, either over less than 0.2 eV or, if that minimum is no hop away, by a way no higher than its lowest hop. The film wasn't annealed about it. At −1 it's the ion N³⁻ at the chosen O's site, or within 2.5 Å of it. At 0 that N has one hole, and at +1 it's bonded to a neighbouring O, wherever the two then lie. A lone N with two holes, or one that is bonded to several O, wasn't searched. A single hole counts as trapped if two atoms have at least 0.45 of its spin in r²SCAN, by Hirshfeld's moments. r²SCAN tends to spread a hole, and to distort the film too little about it. It may find none where a hybrid would, and the hybrids' single points may bind one too weakly. That, or a missed form, would make the correlation energy U too low. A formation energy has the Fermi level at the same method's conduction edge, counts N from ½N₂ and O from ½O₂ at rest, and has Kumagai and Oba's correction for a charge's images. A level (q/q′) is the Fermi level at which those charges' lowest forms tie. Unless they say otherwise, levels are counted from the same method's conduction edge in the perfect cell, with its atoms at rest, so a positive one is in the band. The valence edge is that cell's highest filled level, and a level under it means that the holes would rather be in the band. Two charges' forms may lie at different places, and what is calculated from both then includes the energy of that move. A site that has no such form, as one that traps nothing, has no value. At 30 sites of ten such defects in three compositions, r²SCAN's search was repeated with up to twice the starts and other random shakes. Of their 55 forms, 51 kept their energy within 0.05 eV. The other four differed by 0.3 to 0.5 eV (20 to 35% of r²SCAN's mean gap), two each way, so a search can miss a lower form. In cells four times as large, relaxed again in r²SCAN at the lower cutoff and with no new search, 55 formation energies moved by 0.13 eV, and 39 levels by 0.12 (root mean squares; both about 9% of that gap). Those of charged added O, of two holes and of two trapped electrons moved by up to 0.5. At the same structures, 16 r²SCAN levels differed in VASP by 0.04 eV, and 47 formation energies by 0.08 (root mean squares; 3 and 6% of that gap). From each method's conduction edge, 27 two-electron levels of added O, and of N, F or Cl in an O's place, lay on average 0.60 eV higher in r²SCAN than in the RPA with G₀W₀'s edge, and 0.42 higher in HSE06 (20 and 14% of G₀W₀'s gap). DD-PBE0's and HISS's differed from the RPA's by 2 and 4% of it (root mean squares). No energy or level of this defect in an amorphous film was compared with a measurement, so those and their trends with composition are unchecked. In crystals, the enthalpies of making Zn₃N₂, GaN and InN from their metals' oxides and N₂, with O₂ given off, were compared with measured ones, at 298 K and with r²SCAN's harmonic modes. HSE06's were 8% too low (0.39 eV for each N; a root mean square), which misses our bar of 0.2 eV, DD-PBE0's 8%, r²SCAN's 6% and HISS's 3%. HSE06's changes between metals were off by 22% of the measured changes, within our bar of 50%. In crystalline ZnO, the (0/−1) level's depth under the conduction edge was compared with a measured optical threshold. HSE06's was 45% too shallow (0.95 eV), which misses our bar of 0.3 eV, r²SCAN's 72%, DD-PBE0's 30% and HISS's 27%, though a threshold can overstate a level's depth. There HSE06 puts most of the neutral form's hole on N, as is observed. The level's change between oxides is unchecked. HSE06's gap of amorphous InGaZnO₄ is 21% under measured ones, and DD-PBE0's and HISS's are 8 to 9% over."], "members": [{"member": "cell 1, site 110 (InGaZn)", "r²SCAN": 4.57, "HSE06": 4.65, "DD-PBE0": 4.66, "HISS": 4.73, "HSE06, relaxed": 4.65}, {"member": "cell 1, site 167 (InGaZn)", "r²SCAN": 4.37, "HSE06": 4.44, "DD-PBE0": 4.44, "HISS": 4.48, "HSE06, relaxed": 4.43}, {"member": "cell 2, site 117 (In2Zn2)", "r²SCAN": 4.59, "HSE06": 4.86, "DD-PBE0": 4.94, "HISS": 5.08, "HSE06, relaxed": 4.81}, {"member": "cell 2, site 87 (In2Zn)", "r²SCAN": 4.42, "HSE06": 4.47, "DD-PBE0": 4.47, "HISS": 4.52, "HSE06, relaxed": 4.47}, {"member": "cell 3, site 140 (Ga2Zn)", "r²SCAN": 4.55, "HSE06": 4.67, "DD-PBE0": 4.7, "HISS": 4.79, "HSE06, relaxed": 4.69}, {"member": "cell 3, site 156 (Ga2Zn)", "r²SCAN": 4.51, "HSE06": 4.62, "DD-PBE0": 4.64, "HISS": 4.69, "HSE06, relaxed": 4.63}, {"member": "cell 4, site 124 (In2Zn2)", "r²SCAN": 4.68, "HSE06": 4.84, "DD-PBE0": 4.87, "HISS": 4.96, "HSE06, relaxed": 4.82}, {"member": "cell 4, site 93 (Ga2Zn)", "r²SCAN": 4.24, "HSE06": 4.34, "DD-PBE0": 4.35, "HISS": 4.42, "HSE06, relaxed": 4.33}, {"member": "cell 5, site 109 (Ga2Zn)", "r²SCAN": 4.49, "HSE06": 4.6, "DD-PBE0": 4.61, "HISS": 4.67, "HSE06, relaxed": 4.6}, {"member": "cell 5, site 151 (Ga2Zn)", "r²SCAN": 4.32, "HSE06": 4.42, "DD-PBE0": 4.43, "HISS": 4.49, "HSE06, relaxed": 4.41}, {"member": "cell 6, site 159 (In2Ga)", "r²SCAN": 4.75, "HSE06": 4.81, "DD-PBE0": 4.82, "HISS": 4.9, "HSE06, relaxed": 4.8}, {"member": "cell 6, site 94 (In2Ga)", "r²SCAN": 4.58, "HSE06": 4.64, "DD-PBE0": 4.65, "HISS": 4.72, "HSE06, relaxed": 4.64}, {"member": "cell 7, site 142 (Ga2Zn2)", "note": "Its own metals are Ga2Zn.", "r²SCAN": 4.56, "HSE06": 4.67, "DD-PBE0": 4.7, "HISS": 4.76, "HSE06, relaxed": 4.67}, {"member": "cell 7, site 77 (InGaZn)", "r²SCAN": 4.48, "HSE06": 4.6, "DD-PBE0": 4.6, "HISS": 4.68, "HSE06, relaxed": 4.6}, {"member": "cell 8, site 117 (InZn2)", "r²SCAN": 4.21, "HSE06": 4.34, "DD-PBE0": 4.35, "HISS": 4.42, "HSE06, relaxed": 4.32}, {"member": "cell 8, site 75 (Ga2Zn)", "r²SCAN": 4.47, "HSE06": 4.57, "DD-PBE0": 4.57, "HISS": 4.63, "HSE06, relaxed": 4.56}], "agreement": {"margin": 0.05, "all methods": {"on_each_member's_sign": {"agree": 16, "disagree": 0}, "on_each_pair's_order": {"agree": 88, "disagree": 3, "too_close_to_tell": 29}}, "HSE06 against r²SCAN": {"on_each_member's_sign": {"agree": 16, "disagree": 0}, "on_each_pair's_order": {"agree": 88, "disagree": 0, "too_close_to_tell": 32}, "mean_difference": 0.109, "mean_absolute_difference_as_percent_of_the_mean_size": 2.4, "mean_absolute_difference_in_changes_between_members_as_percent_of_their_mean_size": 30.3}, "DD-PBE0 against r²SCAN": {"on_each_member's_sign": {"agree": 16, "disagree": 0}, "on_each_pair's_order": {"agree": 89, "disagree": 2, "too_close_to_tell": 29}, "mean_difference": 0.126, "mean_absolute_difference_as_percent_of_the_mean_size": 2.8, "mean_absolute_difference_in_changes_between_members_as_percent_of_their_mean_size": 39.7}, "HISS against r²SCAN": {"on_each_member's_sign": {"agree": 16, "disagree": 0}, "on_each_pair's_order": {"agree": 89, "disagree": 3, "too_close_to_tell": 28}, "mean_difference": 0.197, "mean_absolute_difference_as_percent_of_the_mean_size": 4.4, "mean_absolute_difference_in_changes_between_members_as_percent_of_their_mean_size": 50.0}, "HSE06, relaxed against r²SCAN": {"on_each_member's_sign": {"agree": 16, "disagree": 0}, "on_each_pair's_order": {"agree": 89, "disagree": 0, "too_close_to_tell": 31}, "mean_difference": 0.102, "mean_absolute_difference_as_percent_of_the_mean_size": 2.3, "mean_absolute_difference_in_changes_between_members_as_percent_of_their_mean_size": 27.4}}}, {"quantity": "the formation energy at charge −1, in eV", "methods_and_checks": ["Plane-wave PAW DFT in our DFT code, in periodic amorphous cells of about 72 metal atoms that a learned potential quenched and r²SCAN relaxed. r²SCAN found the structures, and the hybrids are single points there. DD-PBE0 has 1/ε∞ of exact exchange, and HISS is a double range-separated hybrid. Each site is an O that was chosen at random, apart from its cell's others. \"HSE06, relaxed\" is no single point, but has each structure converged again in HSE06. At each charge DFT relaxed starting structures about the site. Where a first round of those gave a form of the wanted sort, with an even number of electrons, a learned potential proposed more. The lowest form of that sort was taken, which needn't be the lowest in the cell. Where hops were searched, it then settled, step by step, into any lower minimum that it reaches with its charge kept, either over less than 0.2 eV or, if that minimum is no hop away, by a way no higher than its lowest hop. The film wasn't annealed about it. At −1 it's the ion N³⁻ at the chosen O's site, or within 2.5 Å of it. At 0 that N has one hole, and at +1 it's bonded to a neighbouring O, wherever the two then lie. A lone N with two holes, or one that is bonded to several O, wasn't searched. A single hole counts as trapped if two atoms have at least 0.45 of its spin in r²SCAN, by Hirshfeld's moments. r²SCAN tends to spread a hole, and to distort the film too little about it. It may find none where a hybrid would, and the hybrids' single points may bind one too weakly. That, or a missed form, would make the correlation energy U too low. A formation energy has the Fermi level at the same method's conduction edge, counts N from ½N₂ and O from ½O₂ at rest, and has Kumagai and Oba's correction for a charge's images. A level (q/q′) is the Fermi level at which those charges' lowest forms tie. Unless they say otherwise, levels are counted from the same method's conduction edge in the perfect cell, with its atoms at rest, so a positive one is in the band. The valence edge is that cell's highest filled level, and a level under it means that the holes would rather be in the band. Two charges' forms may lie at different places, and what is calculated from both then includes the energy of that move. A site that has no such form, as one that traps nothing, has no value. At 30 sites of ten such defects in three compositions, r²SCAN's search was repeated with up to twice the starts and other random shakes. Of their 55 forms, 51 kept their energy within 0.05 eV. The other four differed by 0.3 to 0.5 eV (20 to 35% of r²SCAN's mean gap), two each way, so a search can miss a lower form. In cells four times as large, relaxed again in r²SCAN at the lower cutoff and with no new search, 55 formation energies moved by 0.13 eV, and 39 levels by 0.12 (root mean squares; both about 9% of that gap). Those of charged added O, of two holes and of two trapped electrons moved by up to 0.5. At the same structures, 16 r²SCAN levels differed in VASP by 0.04 eV, and 47 formation energies by 0.08 (root mean squares; 3 and 6% of that gap). From each method's conduction edge, 27 two-electron levels of added O, and of N, F or Cl in an O's place, lay on average 0.60 eV higher in r²SCAN than in the RPA with G₀W₀'s edge, and 0.42 higher in HSE06 (20 and 14% of G₀W₀'s gap). DD-PBE0's and HISS's differed from the RPA's by 2 and 4% of it (root mean squares). No energy or level of this defect in an amorphous film was compared with a measurement, so those and their trends with composition are unchecked. In crystals, the enthalpies of making Zn₃N₂, GaN and InN from their metals' oxides and N₂, with O₂ given off, were compared with measured ones, at 298 K and with r²SCAN's harmonic modes. HSE06's were 8% too low (0.39 eV for each N; a root mean square), which misses our bar of 0.2 eV, DD-PBE0's 8%, r²SCAN's 6% and HISS's 3%. HSE06's changes between metals were off by 22% of the measured changes, within our bar of 50%. In crystalline ZnO, the (0/−1) level's depth under the conduction edge was compared with a measured optical threshold. HSE06's was 45% too shallow (0.95 eV), which misses our bar of 0.3 eV, r²SCAN's 72%, DD-PBE0's 30% and HISS's 27%, though a threshold can overstate a level's depth. There HSE06 puts most of the neutral form's hole on N, as is observed. The level's change between oxides is unchecked. HSE06's gap of amorphous InGaZnO₄ is 21% under measured ones, and DD-PBE0's and HISS's are 8 to 9% over."], "members": [{"member": "cell 1, site 110 (InGaZn)", "note": "Its own metals are In2GaZn.", "r²SCAN": 4.04, "HSE06": 3.76, "DD-PBE0": 3.31, "HISS": 3.6, "HSE06, relaxed": 3.74}, {"member": "cell 1, site 167 (InGaZn)", "note": "Its own metals are In2GaZn.", "r²SCAN": 3.59, "HSE06": 3.31, "DD-PBE0": 2.85, "HISS": 3.14, "HSE06, relaxed": 3.29}, {"member": "cell 2, site 117 (In2Zn2)", "r²SCAN": 4.04, "HSE06": 3.78, "DD-PBE0": 3.31, "HISS": 3.6, "HSE06, relaxed": 3.74}, {"member": "cell 2, site 87 (In2Zn)", "note": "Its own metals are In2GaZn.", "r²SCAN": 3.92, "HSE06": 3.67, "DD-PBE0": 3.18, "HISS": 3.47, "HSE06, relaxed": 3.61}, {"member": "cell 3, site 140 (Ga2Zn)", "note": "Its own metals are Ga2Zn2.", "r²SCAN": 4.03, "HSE06": 3.85, "DD-PBE0": 3.44, "HISS": 3.89, "HSE06, relaxed": 3.81}, {"member": "cell 3, site 156 (Ga2Zn)", "r²SCAN": 4.25, "HSE06": 4.07, "DD-PBE0": 3.62, "HISS": 3.92, "HSE06, relaxed": 4.04}, {"member": "cell 4, site 124 (In2Zn2)", "r²SCAN": 3.82, "HSE06": 3.56, "DD-PBE0": 3.09, "HISS": 3.41, "HSE06, relaxed": 3.51}, {"member": "cell 4, site 93 (Ga2Zn)", "note": "Its own metals are InGa2Zn.", "r²SCAN": 3.91, "HSE06": 3.64, "DD-PBE0": 3.19, "HISS": 3.51, "HSE06, relaxed": 3.6}, {"member": "cell 5, site 109 (Ga2Zn)", "note": "Its own metals are Ga2Zn2. ", "r²SCAN": 4.21, "HSE06": 3.97, "DD-PBE0": 3.54, "HISS": 3.89, "HSE06, relaxed": 3.93}, {"member": "cell 5, site 151 (Ga2Zn)", "r²SCAN": 4.12, "HSE06": 3.93, "DD-PBE0": 3.46, "HISS": 3.72, "HSE06, relaxed": 3.9}, {"member": "cell 6, site 159 (In2Ga)", "r²SCAN": 4.59, "HSE06": 4.39, "DD-PBE0": 3.94, "HISS": 4.33, "HSE06, relaxed": 4.33}, {"member": "cell 6, site 94 (In2Ga)", "note": "Its own metals are In3Ga.", "r²SCAN": 3.6, "HSE06": 3.27, "DD-PBE0": 2.78, "HISS": 3.04, "HSE06, relaxed": 3.23}, {"member": "cell 7, site 142 (Ga2Zn2)", "r²SCAN": 3.56, "HSE06": 3.33, "DD-PBE0": 2.85, "HISS": 3.13, "HSE06, relaxed": 3.28}, {"member": "cell 7, site 77 (InGaZn)", "note": "Its own metals are InGaZn2.", "r²SCAN": 3.89, "HSE06": 3.67, "DD-PBE0": 3.21, "HISS": 3.54, "HSE06, relaxed": 3.61}, {"member": "cell 8, site 117 (InZn2)", "note": "Its own metals are In2Zn2.", "r²SCAN": 3.68, "HSE06": 3.72, "DD-PBE0": 3.3, "HISS": 3.75, "HSE06, relaxed": 3.67}, {"member": "cell 8, site 75 (Ga2Zn)", "note": "One of its forms is shallow in r²SCAN.", "r²SCAN": 4.54, "HSE06": 4.4, "DD-PBE0": 3.96, "HISS": 4.31, "HSE06, relaxed": 4.36}], "agreement": {"margin": 0.05, "all methods": {"on_each_member's_sign": {"agree": 16, "disagree": 0}, "on_each_pair's_order": {"agree": 98, "disagree": 7, "too_close_to_tell": 15}}, "HSE06 against r²SCAN": {"on_each_member's_sign": {"agree": 16, "disagree": 0}, "on_each_pair's_order": {"agree": 103, "disagree": 2, "too_close_to_tell": 15}, "mean_difference": -0.217, "mean_absolute_difference_as_percent_of_the_mean_size": 5.6, "mean_absolute_difference_in_changes_between_members_as_percent_of_their_mean_size": 23.6}, "DD-PBE0 against r²SCAN": {"on_each_member's_sign": {"agree": 16, "disagree": 0}, "on_each_pair's_order": {"agree": 102, "disagree": 4, "too_close_to_tell": 14}, "mean_difference": -0.673, "mean_absolute_difference_as_percent_of_the_mean_size": 16.9, "mean_absolute_difference_in_changes_between_members_as_percent_of_their_mean_size": 28.6}, "HISS against r²SCAN": {"on_each_member's_sign": {"agree": 16, "disagree": 0}, "on_each_pair's_order": {"agree": 99, "disagree": 7, "too_close_to_tell": 14}, "mean_difference": -0.346, "mean_absolute_difference_as_percent_of_the_mean_size": 8.9, "mean_absolute_difference_in_changes_between_members_as_percent_of_their_mean_size": 44.2}, "HSE06, relaxed against r²SCAN": {"on_each_member's_sign": {"agree": 16, "disagree": 0}, "on_each_pair's_order": {"agree": 104, "disagree": 4, "too_close_to_tell": 12}, "mean_difference": -0.259, "mean_absolute_difference_as_percent_of_the_mean_size": 6.5, "mean_absolute_difference_in_changes_between_members_as_percent_of_their_mean_size": 22.8}}}, {"quantity": "the energy of filling the same site's vacancy from ½N₂, from charge 0 to −1, with electrons at the conduction edge, in eV", "methods_and_checks": ["Plane-wave PAW DFT in our DFT code, in periodic amorphous cells of about 72 metal atoms that a learned potential quenched and r²SCAN relaxed. r²SCAN found the structures, and the hybrids are single points there. DD-PBE0 has 1/ε∞ of exact exchange, and HISS is a double range-separated hybrid. Each site is an O that was chosen at random, apart from its cell's others. \"HSE06, relaxed\" is no single point, but has each structure converged again in HSE06. At each charge DFT relaxed starting structures about the site. Where a first round of those gave a form of the wanted sort, with an even number of electrons, a learned potential proposed more. The lowest form of that sort was taken, which needn't be the lowest in the cell. Where hops were searched, it then settled, step by step, into any lower minimum that it reaches with its charge kept, either over less than 0.2 eV or, if that minimum is no hop away, by a way no higher than its lowest hop. The film wasn't annealed about it. At −1 it's the ion N³⁻ at the chosen O's site, or within 2.5 Å of it. At 0 that N has one hole, and at +1 it's bonded to a neighbouring O, wherever the two then lie. A lone N with two holes, or one that is bonded to several O, wasn't searched. A single hole counts as trapped if two atoms have at least 0.45 of its spin in r²SCAN, by Hirshfeld's moments. r²SCAN tends to spread a hole, and to distort the film too little about it. It may find none where a hybrid would, and the hybrids' single points may bind one too weakly. That, or a missed form, would make the correlation energy U too low. A formation energy has the Fermi level at the same method's conduction edge, counts N from ½N₂ and O from ½O₂ at rest, and has Kumagai and Oba's correction for a charge's images. A level (q/q′) is the Fermi level at which those charges' lowest forms tie. Unless they say otherwise, levels are counted from the same method's conduction edge in the perfect cell, with its atoms at rest, so a positive one is in the band. The valence edge is that cell's highest filled level, and a level under it means that the holes would rather be in the band. Two charges' forms may lie at different places, and what is calculated from both then includes the energy of that move. A site that has no such form, as one that traps nothing, has no value. At 30 sites of ten such defects in three compositions, r²SCAN's search was repeated with up to twice the starts and other random shakes. Of their 55 forms, 51 kept their energy within 0.05 eV. The other four differed by 0.3 to 0.5 eV (20 to 35% of r²SCAN's mean gap), two each way, so a search can miss a lower form. In cells four times as large, relaxed again in r²SCAN at the lower cutoff and with no new search, 55 formation energies moved by 0.13 eV, and 39 levels by 0.12 (root mean squares; both about 9% of that gap). Those of charged added O, of two holes and of two trapped electrons moved by up to 0.5. At the same structures, 16 r²SCAN levels differed in VASP by 0.04 eV, and 47 formation energies by 0.08 (root mean squares; 3 and 6% of that gap). From each method's conduction edge, 27 two-electron levels of added O, and of N, F or Cl in an O's place, lay on average 0.60 eV higher in r²SCAN than in the RPA with G₀W₀'s edge, and 0.42 higher in HSE06 (20 and 14% of G₀W₀'s gap). DD-PBE0's and HISS's differed from the RPA's by 2 and 4% of it (root mean squares). No energy or level of this defect in an amorphous film was compared with a measurement, so those and their trends with composition are unchecked. In crystals, the enthalpies of making Zn₃N₂, GaN and InN from their metals' oxides and N₂, with O₂ given off, were compared with measured ones, at 298 K and with r²SCAN's harmonic modes. HSE06's were 8% too low (0.39 eV for each N; a root mean square), which misses our bar of 0.2 eV, DD-PBE0's 8%, r²SCAN's 6% and HISS's 3%. HSE06's changes between metals were off by 22% of the measured changes, within our bar of 50%. In crystalline ZnO, the (0/−1) level's depth under the conduction edge was compared with a measured optical threshold. HSE06's was 45% too shallow (0.95 eV), which misses our bar of 0.3 eV, r²SCAN's 72%, DD-PBE0's 30% and HISS's 27%, though a threshold can overstate a level's depth. There HSE06 puts most of the neutral form's hole on N, as is observed. The level's change between oxides is unchecked. HSE06's gap of amorphous InGaZnO₄ is 21% under measured ones, and DD-PBE0's and HISS's are 8 to 9% over."], "members": [{"member": "cell 1, site 110 (InGaZn)", "r²SCAN": 0.39, "HSE06": 0.26, "DD-PBE0": -0.33, "HISS": -0.35, "HSE06, relaxed": 0.24}, {"member": "cell 1, site 167 (InGaZn)", "r²SCAN": -0.32, "HSE06": -0.39, "DD-PBE0": -0.98, "HISS": -1.0, "HSE06, relaxed": -0.4}, {"member": "cell 2, site 117 (In2Zn2)", "r²SCAN": 0.61, "HSE06": 0.57, "DD-PBE0": -0.03, "HISS": -0.03, "HSE06, relaxed": 0.53}, {"member": "cell 2, site 87 (In2Zn)", "r²SCAN": 0.98, "HSE06": 0.95, "DD-PBE0": 0.35, "HISS": 0.33, "HSE06, relaxed": 0.88}, {"member": "cell 3, site 140 (Ga2Zn)", "r²SCAN": 0.14, "HSE06": -0.21, "DD-PBE0": -0.89, "HISS": -0.98, "HSE06, relaxed": -0.25}, {"member": "cell 3, site 156 (Ga2Zn)", "r²SCAN": 0.75, "HSE06": 0.6, "DD-PBE0": -0.06, "HISS": -0.23, "HSE06, relaxed": 0.56}, {"member": "cell 4, site 124 (In2Zn2)", "r²SCAN": -0.19, "HSE06": -0.29, "DD-PBE0": -0.85, "HISS": -0.82, "HSE06, relaxed": -0.33}, {"member": "cell 4, site 93 (Ga2Zn)", "r²SCAN": -0.21, "HSE06": -0.3, "DD-PBE0": -0.86, "HISS": -0.81, "HSE06, relaxed": -0.34}, {"member": "cell 5, site 151 (Ga2Zn)", "r²SCAN": 0.61, "HSE06": 0.59, "DD-PBE0": 0.04, "HISS": -0.02, "HSE06, relaxed": 0.55}, {"member": "cell 6, site 159 (In2Ga)", "r²SCAN": 0.58, "HSE06": 0.52, "DD-PBE0": -0.06, "HISS": -0.04, "HSE06, relaxed": 0.5}, {"member": "cell 6, site 94 (In2Ga)", "r²SCAN": 0.11, "HSE06": -0.01, "DD-PBE0": -0.64, "HISS": -0.72, "HSE06, relaxed": -0.06}, {"member": "cell 7, site 142 (Ga2Zn2)", "r²SCAN": -0.69, "HSE06": -0.8, "DD-PBE0": -1.4, "HISS": -1.43, "HSE06, relaxed": -0.84}, {"member": "cell 7, site 77 (InGaZn)", "r²SCAN": 0.81, "HSE06": 0.75, "DD-PBE0": 0.2, "HISS": 0.31, "HSE06, relaxed": 0.68}, {"member": "cell 8, site 117 (InZn2)", "r²SCAN": 0.42, "HSE06": 0.51, "DD-PBE0": 0.0, "HISS": 0.14, "HSE06, relaxed": 0.46}, {"member": "cell 8, site 75 (Ga2Zn)", "r²SCAN": 1.05, "HSE06": 1.03, "DD-PBE0": 0.46, "HISS": 0.49, "HSE06, relaxed": 0.98}], "agreement": {"margin": 0.05, "all methods": {"on_each_member's_sign": {"agree": 7, "disagree": 5, "too_close_to_tell": 3}, "on_each_pair's_order": {"agree": 88, "disagree": 9, "too_close_to_tell": 8}}, "HSE06 against r²SCAN": {"on_each_member's_sign": {"agree": 13, "disagree": 1, "too_close_to_tell": 1}, "on_each_pair's_order": {"agree": 96, "disagree": 0, "too_close_to_tell": 9}, "mean_difference": -0.084, "mean_absolute_difference_as_percent_of_the_mean_size": 18.3, "mean_absolute_difference_in_changes_between_members_as_percent_of_their_mean_size": 16.2}, "DD-PBE0 against r²SCAN": {"on_each_member's_sign": {"agree": 7, "disagree": 5, "too_close_to_tell": 3}, "on_each_pair's_order": {"agree": 90, "disagree": 3, "too_close_to_tell": 12}, "mean_difference": -0.673, "mean_absolute_difference_as_percent_of_the_mean_size": 128.4, "mean_absolute_difference_in_changes_between_members_as_percent_of_their_mean_size": 23.0}, "HISS against r²SCAN": {"on_each_member's_sign": {"agree": 8, "disagree": 4, "too_close_to_tell": 3}, "on_each_pair's_order": {"agree": 88, "disagree": 9, "too_close_to_tell": 8}, "mean_difference": -0.68, "mean_absolute_difference_as_percent_of_the_mean_size": 129.8, "mean_absolute_difference_in_changes_between_members_as_percent_of_their_mean_size": 35.4}, "HSE06, relaxed against r²SCAN": {"on_each_member's_sign": {"agree": 13, "disagree": 2}, "on_each_pair's_order": {"agree": 96, "disagree": 0, "too_close_to_tell": 9}, "mean_difference": -0.125, "mean_absolute_difference_as_percent_of_the_mean_size": 24.9, "mean_absolute_difference_in_changes_between_members_as_percent_of_their_mean_size": 15.7}}}, {"quantity": "the energy of filling the same site's vacancy from ½N₂, from charge +2 to −1, with electrons at the conduction edge, in eV", "methods_and_checks": ["Plane-wave PAW DFT in our DFT code, in periodic amorphous cells of about 72 metal atoms that a learned potential quenched and r²SCAN relaxed. r²SCAN found the structures, and the hybrids are single points there. DD-PBE0 has 1/ε∞ of exact exchange, and HISS is a double range-separated hybrid. Each site is an O that was chosen at random, apart from its cell's others. \"HSE06, relaxed\" is no single point, but has each structure converged again in HSE06. At each charge DFT relaxed starting structures about the site. Where a first round of those gave a form of the wanted sort, with an even number of electrons, a learned potential proposed more. The lowest form of that sort was taken, which needn't be the lowest in the cell. Where hops were searched, it then settled, step by step, into any lower minimum that it reaches with its charge kept, either over less than 0.2 eV or, if that minimum is no hop away, by a way no higher than its lowest hop. The film wasn't annealed about it. At −1 it's the ion N³⁻ at the chosen O's site, or within 2.5 Å of it. At 0 that N has one hole, and at +1 it's bonded to a neighbouring O, wherever the two then lie. A lone N with two holes, or one that is bonded to several O, wasn't searched. A single hole counts as trapped if two atoms have at least 0.45 of its spin in r²SCAN, by Hirshfeld's moments. r²SCAN tends to spread a hole, and to distort the film too little about it. It may find none where a hybrid would, and the hybrids' single points may bind one too weakly. That, or a missed form, would make the correlation energy U too low. A formation energy has the Fermi level at the same method's conduction edge, counts N from ½N₂ and O from ½O₂ at rest, and has Kumagai and Oba's correction for a charge's images. A level (q/q′) is the Fermi level at which those charges' lowest forms tie. Unless they say otherwise, levels are counted from the same method's conduction edge in the perfect cell, with its atoms at rest, so a positive one is in the band. The valence edge is that cell's highest filled level, and a level under it means that the holes would rather be in the band. Two charges' forms may lie at different places, and what is calculated from both then includes the energy of that move. A site that has no such form, as one that traps nothing, has no value. At 30 sites of ten such defects in three compositions, r²SCAN's search was repeated with up to twice the starts and other random shakes. Of their 55 forms, 51 kept their energy within 0.05 eV. The other four differed by 0.3 to 0.5 eV (20 to 35% of r²SCAN's mean gap), two each way, so a search can miss a lower form. In cells four times as large, relaxed again in r²SCAN at the lower cutoff and with no new search, 55 formation energies moved by 0.13 eV, and 39 levels by 0.12 (root mean squares; both about 9% of that gap). Those of charged added O, of two holes and of two trapped electrons moved by up to 0.5. At the same structures, 16 r²SCAN levels differed in VASP by 0.04 eV, and 47 formation energies by 0.08 (root mean squares; 3 and 6% of that gap). From each method's conduction edge, 27 two-electron levels of added O, and of N, F or Cl in an O's place, lay on average 0.60 eV higher in r²SCAN than in the RPA with G₀W₀'s edge, and 0.42 higher in HSE06 (20 and 14% of G₀W₀'s gap). DD-PBE0's and HISS's differed from the RPA's by 2 and 4% of it (root mean squares). No energy or level of this defect in an amorphous film was compared with a measurement, so those and their trends with composition are unchecked. In crystals, the enthalpies of making Zn₃N₂, GaN and InN from their metals' oxides and N₂, with O₂ given off, were compared with measured ones, at 298 K and with r²SCAN's harmonic modes. HSE06's were 8% too low (0.39 eV for each N; a root mean square), which misses our bar of 0.2 eV, DD-PBE0's 8%, r²SCAN's 6% and HISS's 3%. HSE06's changes between metals were off by 22% of the measured changes, within our bar of 50%. In crystalline ZnO, the (0/−1) level's depth under the conduction edge was compared with a measured optical threshold. HSE06's was 45% too shallow (0.95 eV), which misses our bar of 0.3 eV, r²SCAN's 72%, DD-PBE0's 30% and HISS's 27%, though a threshold can overstate a level's depth. There HSE06 puts most of the neutral form's hole on N, as is observed. The level's change between oxides is unchecked. HSE06's gap of amorphous InGaZnO₄ is 21% under measured ones, and DD-PBE0's and HISS's are 8 to 9% over."], "members": [{"member": "cell 1, site 110 (InGaZn)", "r²SCAN": -0.12, "HSE06": -0.7, "DD-PBE0": -2.28, "HISS": -1.87, "HSE06, relaxed": -0.79}, {"member": "cell 1, site 167 (InGaZn)", "r²SCAN": -0.85, "HSE06": -1.39, "DD-PBE0": -2.94, "HISS": -2.56, "HSE06, relaxed": -1.47}, {"member": "cell 2, site 117 (In2Zn2)", "r²SCAN": 0.78, "HSE06": 0.12, "DD-PBE0": -1.58, "HISS": -1.37, "HSE06, relaxed": -0.01}, {"member": "cell 2, site 87 (In2Zn)", "r²SCAN": 1.16, "HSE06": 0.69, "DD-PBE0": -0.91, "HISS": -0.54, "HSE06, relaxed": 0.55}, {"member": "cell 3, site 140 (Ga2Zn)", "r²SCAN": 0.74, "HSE06": 0.29, "DD-PBE0": -1.32, "HISS": -0.86, "HSE06, relaxed": 0.13}, {"member": "cell 3, site 156 (Ga2Zn)", "r²SCAN": 1.08, "HSE06": 0.72, "DD-PBE0": -0.85, "HISS": -0.47, "HSE06, relaxed": 0.61}, {"member": "cell 4, site 124 (In2Zn2)", "r²SCAN": 0.1, "HSE06": -0.48, "DD-PBE0": -2.11, "HISS": -1.64, "HSE06, relaxed": -0.59}, {"member": "cell 4, site 93 (Ga2Zn)", "r²SCAN": 0.92, "HSE06": 0.16, "DD-PBE0": -1.42, "HISS": -1.02, "HSE06, relaxed": 0.04}, {"member": "cell 5, site 151 (Ga2Zn)", "r²SCAN": -0.07, "HSE06": -0.38, "DD-PBE0": -1.87, "HISS": -1.49, "HSE06, relaxed": -0.46}, {"member": "cell 6, site 159 (In2Ga)", "r²SCAN": 0.08, "HSE06": -0.39, "DD-PBE0": -1.92, "HISS": -1.41, "HSE06, relaxed": -0.51}, {"member": "cell 6, site 94 (In2Ga)", "r²SCAN": -0.05, "HSE06": -0.68, "DD-PBE0": -2.32, "HISS": -1.99, "HSE06, relaxed": -0.8}, {"member": "cell 7, site 142 (Ga2Zn2)", "r²SCAN": -0.01, "HSE06": -0.4, "DD-PBE0": -1.95, "HISS": -1.48, "HSE06, relaxed": -0.53}, {"member": "cell 7, site 77 (InGaZn)", "r²SCAN": 0.23, "HSE06": -0.4, "DD-PBE0": -1.99, "HISS": -1.62}, {"member": "cell 8, site 117 (InZn2)", "r²SCAN": 0.42, "HSE06": -0.02, "DD-PBE0": -1.62, "HISS": -1.23, "HSE06, relaxed": -0.15}, {"member": "cell 8, site 75 (Ga2Zn)", "r²SCAN": 0.26, "HSE06": -0.19, "DD-PBE0": -1.72, "HISS": -1.22, "HSE06, relaxed": -0.32}], "agreement": {"margin": 0.05, "all methods": {"on_each_member's_sign": {"agree": 3, "disagree": 10, "too_close_to_tell": 2}, "on_each_pair's_order": {"agree": 82, "disagree": 11, "too_close_to_tell": 12}}, "HSE06 against r²SCAN": {"on_each_member's_sign": {"agree": 8, "disagree": 4, "too_close_to_tell": 3}, "on_each_pair's_order": {"agree": 87, "disagree": 3, "too_close_to_tell": 15}, "mean_difference": -0.515, "mean_absolute_difference_as_percent_of_the_mean_size": 112.4, "mean_absolute_difference_in_changes_between_members_as_percent_of_their_mean_size": 23.4}, "DD-PBE0 against r²SCAN": {"on_each_member's_sign": {"agree": 3, "disagree": 10, "too_close_to_tell": 2}, "on_each_pair's_order": {"agree": 87, "disagree": 7, "too_close_to_tell": 11}, "mean_difference": -2.1, "mean_absolute_difference_as_percent_of_the_mean_size": 458.1, "mean_absolute_difference_in_changes_between_members_as_percent_of_their_mean_size": 30.3}, "HISS against r²SCAN": {"on_each_member's_sign": {"agree": 3, "disagree": 10, "too_close_to_tell": 2}, "on_each_pair's_order": {"agree": 85, "disagree": 10, "too_close_to_tell": 10}, "mean_difference": -1.7, "mean_absolute_difference_as_percent_of_the_mean_size": 370.3, "mean_absolute_difference_in_changes_between_members_as_percent_of_their_mean_size": 38.6}, "HSE06, relaxed against r²SCAN": {"on_each_member's_sign": {"agree": 6, "disagree": 4, "too_close_to_tell": 4}, "on_each_pair's_order": {"agree": 77, "disagree": 5, "too_close_to_tell": 9}, "mean_difference": -0.624, "mean_absolute_difference_as_percent_of_the_mean_size": 131.6, "mean_absolute_difference_in_changes_between_members_as_percent_of_their_mean_size": 22.6}}}]}